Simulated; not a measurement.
{"material": "I in Ta at 650 K", "family": "solutes at the grain boundaries of liners, plugs and other chip metals", "design": {"metal": "Ta", "solute": "I", "kelvin": 650}, "subject": "A solute's segregation to high-angle grain boundaries of a metal", "method": "The DFT code: r²SCAN with PAW at 420 eV and Gaussian smearing of 0.2 eV, extrapolated to none, with spin where the host is Co, and a starting spin on solutes that may keep one. One solute lies in a crystal of 96 to 128 atoms, or at one of three high-angle boundaries in a periodic bicrystal of 80 to 112. The learned potential PET-OMat (or PET-MAD, for Ti, and for O and F in Co, Mo and W) picks up to four sites at each, and DFT relaxes them. The boundaries' widths, the harmonic vibrations and the thermal expansion come from such a potential. White and Coghlan's isotherm combines the sites. Each energy is corrected, from DFT's stress, for the strain that the cell would release if the grain could swell or the boundary widen. The boundary's stiffness is the potential's.", "check_against_measurements": {"summary": "No usable free energy of one solute was found measured in any of these metals, so the checks are on others. On fourteen pairs in Cu, Ni, Al, Pt and Nb, the change between two solutes was 0.28 eV off, against 0.46 for predicting no change, and on ten in Fe it was 0.55 against 0.35, mostly since P and S were 1.1 and 0.7 eV too strong, with nearly every large change in the right direction. The measured values were about 0.6 of ours, so the error grows with the strength. Four pairs in hcp metals were checked, which is too few for a verdict. Ca and Y in Mg (−0.37 and −0.25 eV) were near the −0.32 and −0.27 that we derived from single boundaries' profiles (Mouhib 2024, whose own value from the peak is about −0.16, and Robson 2016). Co and Cr in Zr were too strong by 1.2 and 0.5 eV, against tracer diffusion's −0.07 and 0 (Corvalán Moya 2007), and the cause is unchecked. In an as-grown Ru film, which needn't be at equilibrium, one impurity that segregates in our calculation wasn't enriched at the boundaries (Wang and co-workers). Nothing checks the deepest site or the added volume, and the clean boundaries' energies, which the reports print, failed a check against hot metals, by threefold in W and Mo.", "properties": {"free energy of segregation to the boundaries": {"bar": "unchecked", "least_change_taken_as_resolved": "0.7 eV"}}, "failed": {"a clean boundary's energy": "an error in a change of 0.60 in the logarithm, against a bar of 0.30 and 0.50 for predicting no change"}}, "limits": "Three ordered boundaries stand for a polycrystal's. The sites fill independently, so solutes neither attract nor repel one another, beyond their own images 5 to 10 Å away. Whether the solute would dissolve or precipitate isn't tested. A site is set aside if the boundary rebuilds around it and stays so without the solute. In the small cell one grain can slide about 1 Å towards a solute. Such sites are kept, and their number is rough. A solute with no preference comes out near −0.05 eV, since the sites that are counted can make several monolayers. The boundaries in Ti, hcp Co and Au include twins or other boundaries of low energy, since some that are more general rebuild in the potential. r²SCAN in the DFT code gives hcp Co a fault of −75 mJ/m², against a measured 27 (Korner 1983), and magnetises Pd, which is held nonmagnetic here. The causes are unchecked. A solute with spin starts from one state in each cell, and no lower one is sought. In test cells of non-magnetic metals, of which only Cu's had a grain boundary, other starts lowered none by more than 0.13 eV, except Co in Au (0.7 eV). At the twist boundaries of Ti and hcp Co, the k-mesh lacks some of the cell's symmetry along its long axis, which the DFT code may warn of. The effect wasn't measured.", "values": [{"property": "volume that one dissolved atom adds", "value": 3.975, "unit": "Å³"}, {"property": "free energy of segregation to the boundaries", "value": -1.242, "unit": "eV"}, {"property": "segregation energy at the deepest site that was calculated", "value": -1.065, "unit": "eV"}], "free_energy_of_segregation_eV_by_kelvin": {"400": -1.145, "500": -1.184, "600": -1.223, "700": -1.262, "800": -1.302, "900": -1.341}, "report": "Ta is bcc here, with a = 3.305 Å and a bulk modulus of 202 GPa.\nIn the grain, I (in place of one Ta, 14 neighbours at 2.94–3.34 Å and the next at 4.67) changes the volume by +3.98 Å³, or +22% of one Ta atom's. The learned potential PET-OMat relaxed that cell, and r²SCAN relaxed it further.\nThe energy to move one I from the grain to each site, without vibrations, so that a negative one attracts it. The learned potential PET-OMat picked and first relaxed these sites, and r²SCAN in the DFT code relaxed them further wherever its forces asked for that. A site's number names a place in that clean boundary, and is the same for every solute in this metal. Its count can take in other sites that are nearly alike.\n  Σ11(332) tilt, clean 1.24 J/m² at 0 K:\n    -0.57 eV, counted as 7.8 sites/nm² (in place of one Ta, 0.2 Å from site 1, with like sites only 3.05 Å apart, 12 neighbours at 2.68–3.30 Å and the next at 4.41)\n    -0.30 eV, counted as 15.6 sites/nm² (in place of one Ta, with the grains slid, 14 neighbours at 2.86–3.81 Å and the next at 4.29)\n  Σ5(310) tilt, clean 1.55 J/m² at 0 K:\n    -0.96 eV, counted as 11.6 sites/nm² (in place of one Ta, 0.3 Å from site 2, 11 neighbours at 2.76–3.40 Å and the next at 3.90)\n    -0.96 eV, counted as 11.6 sites/nm² (in place of one Ta, 0.5 Å from site 1, with like sites only 2.94 Å apart, 10 neighbours at 2.76–3.27 Å and the next at 3.78)\n  Σ5(210) tilt, clean 1.50 J/m² at 0 K:\n    -1.07 eV, counted as 4.1 sites/nm² (in place of one Ta, 0.1 Å from site 3, with like sites only 2.63 Å apart, 12 neighbours at 2.75–3.48 Å and the next at 4.26)\n    -1.01 eV, counted as 4.1 sites/nm² (in place of one Ta, 0.1 Å from site 3, with like sites only 2.63 Å apart, 12 neighbours at 2.74–3.45 Å and the next at 4.25)\n    -0.84 eV, counted as 4.1 sites/nm² (in place of one Ta, 0.2 Å from site 2, 12 neighbours at 2.77–3.52 Å and the next at 4.35)\nTo the three boundaries together, at 650 K and a quarter of a monolayer, the free energy of segregation is -1.24 eV. It would be -0.97 without the vibrations and thermal expansion, which are the learned potential's, on the structures that it relaxed.\nThe isotherm gives every solute a lone atom's energy, even on neighbouring sites. If only every second one could fill where like sites are marked as close, and no site but those listed, the free energy would be -1.19 eV.", "cells": [{"cell": "clean grain", "k_mesh": [4, 4, 4], "energy_eV": -1272872.4726593425, "stress_GPa": [[-0.051, 0.0, -0.0], [0.0, -0.051, 0.0], [-0.0, 0.0, -0.051]], "total_site_moment_bohr_magnetons": 0.0, "start_made_by": "the ideal lattice", "start_angstrom": {"symbols": ["Ta", "Ta", "Ta", "Ta", "Ta", "Ta", "Ta", "Ta", "Ta", "Ta", "Ta", "Ta", "Ta", "Ta", "Ta", "Ta", "Ta", "Ta", "Ta", "Ta", "Ta", "Ta", "Ta", "Ta", "Ta", "Ta", "Ta", "Ta", "Ta", "Ta", "Ta", "Ta", "Ta", "Ta", "Ta", "Ta", "Ta", "Ta", "Ta", "Ta", "Ta", "Ta", "Ta", "Ta", "Ta", "Ta", "Ta", "Ta", "Ta", "Ta", "Ta", "Ta", "Ta", "Ta", "Ta", "Ta", "Ta", "Ta", "Ta", "Ta", "Ta", "Ta", "Ta", "Ta", "Ta", "Ta", "Ta", "Ta", "Ta", "Ta", "Ta", "Ta", "Ta", "Ta", "Ta", "Ta", "Ta", "Ta", "Ta", "Ta", "Ta", "Ta", "Ta", "Ta", "Ta", "Ta", "Ta", "Ta", "Ta", "Ta", "Ta", "Ta", "Ta", "Ta", "Ta", "Ta", "Ta", "Ta", "Ta", "Ta", "Ta", "Ta", "Ta", "Ta", "Ta", "Ta", "Ta", "Ta", "Ta", "Ta", "Ta", "Ta", "Ta", "Ta", "Ta", "Ta", "Ta", "Ta", "Ta", "Ta", "Ta", "Ta", "Ta", "Ta", "Ta", "Ta", "Ta", "Ta"], "cell": [[13.2208, 0.0, 0.0], [0.0, 13.2208, 0.0], [0.0, 0.0, 13.2208]], "positions": [[0.0, 0.0, 0.0], [1.6526, 1.6526, 1.6526], [0.0, 0.0, 3.3052], [1.6526, 1.6526, 4.9578], [0.0, 0.0, 6.6104], [1.6526, 1.6526, 8.263], [0.0, 0.0, 9.9156], [1.6526, 1.6526, 11.5682], [0.0, 3.3052, 0.0], [1.6526, 4.9578, 1.6526], [0.0, 3.3052, 3.3052], [1.6526, 4.9578, 4.9578], [0.0, 3.3052, 6.6104], [1.6526, 4.9578, 8.263], [0.0, 3.3052, 9.9156], [1.6526, 4.9578, 11.5682], [0.0, 6.6104, 0.0], [1.6526, 8.263, 1.6526], [0.0, 6.6104, 3.3052], [1.6526, 8.263, 4.9578], [0.0, 6.6104, 6.6104], [1.6526, 8.263, 8.263], [0.0, 6.6104, 9.9156], [1.6526, 8.263, 11.5682], [0.0, 9.9156, 0.0], [1.6526, 11.5682, 1.6526], [0.0, 9.9156, 3.3052], [1.6526, 11.5682, 4.9578], [0.0, 9.9156, 6.6104], [1.6526, 11.5682, 8.263], [0.0, 9.9156, 9.9156], [1.6526, 11.5682, 11.5682], [3.3052, 0.0, 0.0], [4.9578, 1.6526, 1.6526], [3.3052, 0.0, 3.3052], [4.9578, 1.6526, 4.9578], [3.3052, 0.0, 6.6104], [4.9578, 1.6526, 8.263], [3.3052, 0.0, 9.9156], [4.9578, 1.6526, 11.5682], [3.3052, 3.3052, 0.0], [4.9578, 4.9578, 1.6526], [3.3052, 3.3052, 3.3052], [4.9578, 4.9578, 4.9578], [3.3052, 3.3052, 6.6104], [4.9578, 4.9578, 8.263], [3.3052, 3.3052, 9.9156], [4.9578, 4.9578, 11.5682], [3.3052, 6.6104, 0.0], [4.9578, 8.263, 1.6526], [3.3052, 6.6104, 3.3052], [4.9578, 8.263, 4.9578], [3.3052, 6.6104, 6.6104], [4.9578, 8.263, 8.263], [3.3052, 6.6104, 9.9156], [4.9578, 8.263, 11.5682], [3.3052, 9.9156, 0.0], [4.9578, 11.5682, 1.6526], [3.3052, 9.9156, 3.3052], [4.9578, 11.5682, 4.9578], [3.3052, 9.9156, 6.6104], [4.9578, 11.5682, 8.263], [3.3052, 9.9156, 9.9156], [4.9578, 11.5682, 11.5682], [6.6104, 0.0, 0.0], [8.263, 1.6526, 1.6526], [6.6104, 0.0, 3.3052], [8.263, 1.6526, 4.9578], [6.6104, 0.0, 6.6104], [8.263, 1.6526, 8.263], [6.6104, 0.0, 9.9156], [8.263, 1.6526, 11.5682], [6.6104, 3.3052, 0.0], [8.263, 4.9578, 1.6526], [6.6104, 3.3052, 3.3052], [8.263, 4.9578, 4.9578], [6.6104, 3.3052, 6.6104], [8.263, 4.9578, 8.263], [6.6104, 3.3052, 9.9156], [8.263, 4.9578, 11.5682], [6.6104, 6.6104, 0.0], [8.263, 8.263, 1.6526], [6.6104, 6.6104, 3.3052], [8.263, 8.263, 4.9578], [6.6104, 6.6104, 6.6104], [8.263, 8.263, 8.263], [6.6104, 6.6104, 9.9156], [8.263, 8.263, 11.5682], [6.6104, 9.9156, 0.0], [8.263, 11.5682, 1.6526], [6.6104, 9.9156, 3.3052], [8.263, 11.5682, 4.9578], [6.6104, 9.9156, 6.6104], [8.263, 11.5682, 8.263], [6.6104, 9.9156, 9.9156], [8.263, 11.5682, 11.5682], [9.9156, 0.0, 0.0], [11.5682, 1.6526, 1.6526], [9.9156, 0.0, 3.3052], [11.5682, 1.6526, 4.9578], [9.9156, 0.0, 6.6104], [11.5682, 1.6526, 8.263], [9.9156, 0.0, 9.9156], [11.5682, 1.6526, 11.5682], [9.9156, 3.3052, 0.0], [11.5682, 4.9578, 1.6526], [9.9156, 3.3052, 3.3052], [11.5682, 4.9578, 4.9578], [9.9156, 3.3052, 6.6104], [11.5682, 4.9578, 8.263], [9.9156, 3.3052, 9.9156], [11.5682, 4.9578, 11.5682], [9.9156, 6.6104, 0.0], [11.5682, 8.263, 1.6526], [9.9156, 6.6104, 3.3052], [11.5682, 8.263, 4.9578], [9.9156, 6.6104, 6.6104], [11.5682, 8.263, 8.263], [9.9156, 6.6104, 9.9156], [11.5682, 8.263, 11.5682], [9.9156, 9.9156, 0.0], [11.5682, 11.5682, 1.6526], [9.9156, 9.9156, 3.3052], [11.5682, 11.5682, 4.9578], [9.9156, 9.9156, 6.6104], [11.5682, 11.5682, 8.263], [9.9156, 9.9156, 9.9156], [11.5682, 11.5682, 11.5682]]}, "relaxed_by_dft_angstrom": {"symbols": ["Ta", "Ta", "Ta", "Ta", "Ta", "Ta", "Ta", "Ta", "Ta", "Ta", "Ta", "Ta", "Ta", "Ta", "Ta", "Ta", "Ta", "Ta", "Ta", "Ta", "Ta", "Ta", "Ta", "Ta", "Ta", "Ta", "Ta", "Ta", "Ta", "Ta", "Ta", "Ta", "Ta", "Ta", "Ta", "Ta", "Ta", "Ta", "Ta", "Ta", "Ta", "Ta", "Ta", "Ta", "Ta", "Ta", "Ta", "Ta", "Ta", "Ta", "Ta", "Ta", "Ta", "Ta", "Ta", "Ta", "Ta", "Ta", "Ta", "Ta", "Ta", "Ta", "Ta", "Ta", "Ta", "Ta", "Ta", "Ta", "Ta", "Ta", "Ta", "Ta", "Ta", "Ta", "Ta", "Ta", "Ta", "Ta", "Ta", "Ta", "Ta", "Ta", "Ta", "Ta", "Ta", "Ta", "Ta", "Ta", "Ta", "Ta", "Ta", "Ta", "Ta", "Ta", "Ta", "Ta", "Ta", "Ta", "Ta", "Ta", "Ta", "Ta", "Ta", "Ta", "Ta", "Ta", "Ta", "Ta", "Ta", "Ta", "Ta", "Ta", "Ta", "Ta", "Ta", "Ta", "Ta", "Ta", "Ta", "Ta", "Ta", "Ta", "Ta", "Ta", "Ta", "Ta", "Ta", "Ta"], "cell": [[13.2208, 0.0, 0.0], [0.0, 13.2208, 0.0], [0.0, 0.0, 13.2208]], "positions": [[-0.0, -0.0, -0.0], [1.6526, 1.6526, 1.6526], [-0.0, -0.0, 3.3052], [1.6526, 1.6526, 4.9578], [-0.0, -0.0, 6.6104], [1.6526, 1.6526, 8.263], [-0.0, -0.0, 9.9156], [1.6526, 1.6526, 11.5682], [-0.0, 3.3052, -0.0], [1.6526, 4.9578, 1.6526], [-0.0, 3.3052, 3.3052], [1.6526, 4.9578, 4.9578], [-0.0, 3.3052, 6.6104], [1.6526, 4.9578, 8.263], [-0.0, 3.3052, 9.9156], [1.6526, 4.9578, 11.5682], [-0.0, 6.6104, -0.0], [1.6526, 8.263, 1.6526], [-0.0, 6.6104, 3.3052], [1.6526, 8.263, 4.9578], [-0.0, 6.6104, 6.6104], [1.6526, 8.263, 8.263], [-0.0, 6.6104, 9.9156], [1.6526, 8.263, 11.5682], [-0.0, 9.9156, -0.0], [1.6526, 11.5682, 1.6526], [-0.0, 9.9156, 3.3052], [1.6526, 11.5682, 4.9578], [-0.0, 9.9156, 6.6104], [1.6526, 11.5682, 8.263], [-0.0, 9.9156, 9.9156], [1.6526, 11.5682, 11.5682], [3.3052, -0.0, -0.0], [4.9578, 1.6526, 1.6526], [3.3052, -0.0, 3.3052], [4.9578, 1.6526, 4.9578], [3.3052, -0.0, 6.6104], [4.9578, 1.6526, 8.263], [3.3052, -0.0, 9.9156], [4.9578, 1.6526, 11.5682], [3.3052, 3.3052, -0.0], [4.9578, 4.9578, 1.6526], [3.3052, 3.3052, 3.3052], [4.9578, 4.9578, 4.9578], [3.3052, 3.3052, 6.6104], [4.9578, 4.9578, 8.263], [3.3052, 3.3052, 9.9156], [4.9578, 4.9578, 11.5682], [3.3052, 6.6104, -0.0], [4.9578, 8.263, 1.6526], [3.3052, 6.6104, 3.3052], [4.9578, 8.263, 4.9578], [3.3052, 6.6104, 6.6104], [4.9578, 8.263, 8.263], [3.3052, 6.6104, 9.9156], [4.9578, 8.263, 11.5682], [3.3052, 9.9156, -0.0], [4.9578, 11.5682, 1.6526], [3.3052, 9.9156, 3.3052], [4.9578, 11.5682, 4.9578], [3.3052, 9.9156, 6.6104], [4.9578, 11.5682, 8.263], [3.3052, 9.9156, 9.9156], [4.9578, 11.5682, 11.5682], [6.6104, -0.0, -0.0], [8.263, 1.6526, 1.6526], [6.6104, -0.0, 3.3052], [8.263, 1.6526, 4.9578], [6.6104, -0.0, 6.6104], [8.263, 1.6526, 8.263], [6.6104, -0.0, 9.9156], [8.263, 1.6526, 11.5682], [6.6104, 3.3052, -0.0], [8.263, 4.9578, 1.6526], [6.6104, 3.3052, 3.3052], [8.263, 4.9578, 4.9578], [6.6104, 3.3052, 6.6104], [8.263, 4.9578, 8.263], [6.6104, 3.3052, 9.9156], [8.263, 4.9578, 11.5682], [6.6104, 6.6104, -0.0], [8.263, 8.263, 1.6526], [6.6104, 6.6104, 3.3052], [8.263, 8.263, 4.9578], [6.6104, 6.6104, 6.6104], [8.263, 8.263, 8.263], [6.6104, 6.6104, 9.9156], [8.263, 8.263, 11.5682], [6.6104, 9.9156, -0.0], [8.263, 11.5682, 1.6526], [6.6104, 9.9156, 3.3052], [8.263, 11.5682, 4.9578], [6.6104, 9.9156, 6.6104], [8.263, 11.5682, 8.263], [6.6104, 9.9156, 9.9156], [8.263, 11.5682, 11.5682], [9.9156, -0.0, -0.0], [11.5682, 1.6526, 1.6526], [9.9156, -0.0, 3.3052], [11.5682, 1.6526, 4.9578], [9.9156, -0.0, 6.6104], [11.5682, 1.6526, 8.263], [9.9156, -0.0, 9.9156], [11.5682, 1.6526, 11.5682], [9.9156, 3.3052, -0.0], [11.5682, 4.9578, 1.6526], [9.9156, 3.3052, 3.3052], [11.5682, 4.9578, 4.9578], [9.9156, 3.3052, 6.6104], [11.5682, 4.9578, 8.263], [9.9156, 3.3052, 9.9156], [11.5682, 4.9578, 11.5682], [9.9156, 6.6104, -0.0], [11.5682, 8.263, 1.6526], [9.9156, 6.6104, 3.3052], [11.5682, 8.263, 4.9578], [9.9156, 6.6104, 6.6104], [11.5682, 8.263, 8.263], [9.9156, 6.6104, 9.9156], [11.5682, 8.263, 11.5682], [9.9156, 9.9156, -0.0], [11.5682, 11.5682, 1.6526], [9.9156, 9.9156, 3.3052], [11.5682, 11.5682, 4.9578], [9.9156, 9.9156, 6.6104], [11.5682, 11.5682, 8.263], [9.9156, 9.9156, 9.9156], [11.5682, 11.5682, 11.5682]]}}, {"cell": "grain with one I", "site": "in place of one Ta, 14 neighbours at 2.94–3.34 Å and the next at 4.67", "energy_from_the_grain_eV": 0.0, "k_mesh": [4, 4, 4], "energy_eV": -1270453.9280928846, "stress_GPa": [[-0.399, -0.0, -0.0], [-0.0, -0.399, -0.0], [-0.0, -0.0, -0.399]], "total_site_moment_bohr_magnetons": 0.0, "start_made_by": "relaxation in the learned potential PET-OMat", "start_angstrom": {"symbols": ["I", "Ta", "Ta", "Ta", "Ta", "Ta", "Ta", "Ta", "Ta", "Ta", "Ta", "Ta", "Ta", "Ta", "Ta", "Ta", "Ta", "Ta", "Ta", "Ta", "Ta", "Ta", "Ta", "Ta", "Ta", "Ta", "Ta", "Ta", "Ta", "Ta", "Ta", "Ta", "Ta", "Ta", "Ta", "Ta", "Ta", "Ta", "Ta", "Ta", "Ta", "Ta", "Ta", "Ta", "Ta", "Ta", "Ta", "Ta", "Ta", "Ta", "Ta", "Ta", "Ta", "Ta", "Ta", "Ta", "Ta", "Ta", "Ta", "Ta", "Ta", "Ta", "Ta", "Ta", "Ta", "Ta", "Ta", "Ta", "Ta", "Ta", "Ta", "Ta", "Ta", "Ta", "Ta", "Ta", "Ta", "Ta", "Ta", "Ta", "Ta", "Ta", "Ta", "Ta", "Ta", "Ta", "Ta", "Ta", "Ta", "Ta", "Ta", "Ta", "Ta", "Ta", "Ta", "Ta", "Ta", "Ta", "Ta", "Ta", "Ta", "Ta", "Ta", "Ta", "Ta", "Ta", "Ta", "Ta", "Ta", "Ta", "Ta", "Ta", "Ta", "Ta", "Ta", "Ta", "Ta", "Ta", "Ta", "Ta", "Ta", "Ta", "Ta", "Ta", "Ta", "Ta", "Ta", "Ta"], "cell": [[13.2208, 0.0, 0.0], [0.0, 13.2208, 0.0], [0.0, 0.0, 13.2208]], "positions": [[0.000457, 0.001355, 0.004553], [1.702353, 1.703251, 1.706448], [0.000457, 0.001355, 3.342366], [1.651853, 1.652751, 4.959053], [0.000457, 0.001355, 6.614953], [1.651853, 1.652751, 8.270853], [0.000457, 0.001355, 9.887539], [1.702353, 1.703251, 11.523457], [0.000457, 3.339169, 0.004553], [1.651853, 4.955855, 1.655948], [0.000457, 3.308755, 3.311953], [1.650132, 4.962202, 4.965399], [0.000457, 3.305212, 6.614953], [1.650132, 4.962202, 8.264506], [0.000457, 3.308755, 9.917953], [1.651853, 4.955855, 11.573957], [0.000457, 6.611755, 0.004553], [1.651853, 8.267655, 1.655948], [0.000457, 6.611755, 3.308409], [1.650132, 8.261309, 4.965399], [0.000457, 6.611755, 6.614953], [1.650132, 8.261309, 8.264506], [0.000457, 6.611755, 9.921496], [1.651853, 8.267655, 11.573957], [0.000457, 9.884342, 0.004553], [1.702353, 11.52026, 1.706448], [0.000457, 9.914756, 3.311953], [1.651853, 11.57076, 4.959053], [0.000457, 9.918299, 6.614953], [1.651853, 11.57076, 8.270853], [0.000457, 9.914756, 9.917953], [1.702353, 11.52026, 11.523457], [3.338271, 0.001355, 0.004553], [4.954957, 1.652751, 1.655948], [3.307857, 0.001355, 3.311953], [4.961304, 1.65103, 4.965399], [3.304314, 0.001355, 6.614953], [4.961304, 1.65103, 8.264506], [3.307857, 0.001355, 9.917953], [4.954957, 1.652751, 11.573957], [3.307857, 3.308755, 0.004553], [4.961304, 4.962202, 1.654227], [3.317371, 3.318269, 3.321466], [4.957471, 4.958369, 4.961566], [3.302204, 3.303103, 6.614953], [4.957471, 4.958369, 8.268339], [3.317371, 3.318269, 9.908439], [4.961304, 4.962202, 11.575678], [3.304314, 6.611755, 0.004553], [4.961304, 8.261309, 1.654227], [3.302204, 6.611755, 3.3063], [4.957471, 8.265142, 4.961566], [3.30653, 6.611755, 6.614953], [4.957471, 8.265142, 8.268339], [3.302204, 6.611755, 9.923606], [4.961304, 8.261309, 11.575678], [3.307857, 9.914756, 0.004553], [4.954957, 11.57076, 1.655948], [3.317371, 9.905242, 3.321466], [4.961304, 11.572481, 4.965399], [3.302204, 9.920408, 6.614953], [4.961304, 11.572481, 8.264506], [3.317371, 9.905242, 9.908439], [4.954957, 11.57076, 11.573957], [6.610857, 0.001355, 0.004553], [8.266757, 1.652751, 1.655948], [6.610857, 0.001355, 3.308409], [8.260411, 1.65103, 4.965399], [6.610857, 0.001355, 6.614953], [8.260411, 1.65103, 8.264506], [6.610857, 0.001355, 9.921496], [8.266757, 1.652751, 11.573957], [6.610857, 3.305212, 0.004553], [8.260411, 4.962202, 1.654227], [6.610857, 3.303103, 3.3063], [8.264244, 4.958369, 4.961566], [6.610857, 3.307428, 6.614953], [8.264244, 4.958369, 8.268339], [6.610857, 3.303103, 9.923606], [8.260411, 4.962202, 11.575678], [6.610857, 6.611755, 0.004553], [8.260411, 8.261309, 1.654227], [6.610857, 6.611755, 3.310626], [8.264244, 8.265142, 4.961566], [6.610857, 6.611755, 6.614953], [8.264244, 8.265142, 8.268339], [6.610857, 6.611755, 9.91928], [8.260411, 8.261309, 11.575678], [6.610857, 9.918299, 0.004553], [8.266757, 11.57076, 1.655948], [6.610857, 9.920408, 3.3063], [8.260411, 11.572481, 4.965399], [6.610857, 9.916082, 6.614953], [8.260411, 11.572481, 8.264506], [6.610857, 9.920408, 9.923606], [8.266757, 11.57076, 11.573957], [9.883444, 0.001355, 0.004553], [11.519362, 1.703251, 1.706448], [9.913857, 0.001355, 3.311953], [11.569862, 1.652751, 4.959053], [9.917401, 0.001355, 6.614953], [11.569862, 1.652751, 8.270853], [9.913857, 0.001355, 9.917953], [11.519362, 1.703251, 11.523457], [9.913857, 3.308755, 0.004553], [11.569862, 4.955855, 1.655948], [9.904344, 3.318269, 3.321466], [11.571583, 4.962202, 4.965399], [9.91951, 3.303103, 6.614953], [11.571583, 4.962202, 8.264506], [9.904344, 3.318269, 9.908439], [11.569862, 4.955855, 11.573957], [9.917401, 6.611755, 0.004553], [11.569862, 8.267655, 1.655948], [9.91951, 6.611755, 3.3063], [11.571583, 8.261309, 4.965399], [9.915184, 6.611755, 6.614953], [11.571583, 8.261309, 8.264506], [9.91951, 6.611755, 9.923606], [11.569862, 8.267655, 11.573957], [9.913857, 9.914756, 0.004553], [11.519362, 11.52026, 1.706448], [9.904344, 9.905242, 3.321466], [11.569862, 11.57076, 4.959053], [9.91951, 9.920408, 6.614953], [11.569862, 11.57076, 8.270853], [9.904344, 9.905242, 9.908439], [11.519362, 11.52026, 11.523457]]}, "relaxed_by_dft_angstrom": {"symbols": ["I", "Ta", "Ta", "Ta", "Ta", "Ta", "Ta", "Ta", "Ta", "Ta", "Ta", "Ta", "Ta", "Ta", "Ta", "Ta", "Ta", "Ta", "Ta", "Ta", "Ta", "Ta", "Ta", "Ta", "Ta", "Ta", "Ta", "Ta", "Ta", "Ta", "Ta", "Ta", "Ta", "Ta", "Ta", "Ta", "Ta", "Ta", "Ta", "Ta", "Ta", "Ta", "Ta", "Ta", "Ta", "Ta", "Ta", "Ta", "Ta", "Ta", "Ta", "Ta", "Ta", "Ta", "Ta", "Ta", "Ta", "Ta", "Ta", "Ta", "Ta", "Ta", "Ta", "Ta", "Ta", "Ta", "Ta", "Ta", "Ta", "Ta", "Ta", "Ta", "Ta", "Ta", "Ta", "Ta", "Ta", "Ta", "Ta", "Ta", "Ta", "Ta", "Ta", "Ta", "Ta", "Ta", "Ta", "Ta", "Ta", "Ta", "Ta", "Ta", "Ta", "Ta", "Ta", "Ta", "Ta", "Ta", "Ta", "Ta", "Ta", "Ta", "Ta", "Ta", "Ta", "Ta", "Ta", "Ta", "Ta", "Ta", "Ta", "Ta", "Ta", "Ta", "Ta", "Ta", "Ta", "Ta", "Ta", "Ta", "Ta", "Ta", "Ta", "Ta", "Ta", "Ta", "Ta", "Ta"], "cell": [[13.2208, 0.0, 0.0], [0.0, 13.2208, 0.0], [0.0, 0.0, 13.2208]], "positions": [[0.000457, 0.001355, 0.004553], [1.697376, 1.698274, 1.701471], [0.000457, 0.001355, 3.342368], [1.653206, 1.654104, 4.963855], [0.000457, 0.001355, 6.614953], [1.653206, 1.654104, 8.266051], [0.000457, 0.001355, 9.887538], [1.697376, 1.698274, 11.528434], [0.000457, 3.33917, 0.004553], [1.653206, 4.960657, 1.657301], [0.000457, 3.306268, 3.309466], [1.648502, 4.961203, 4.9644], [0.000457, 3.304104, 6.614953], [1.648502, 4.961203, 8.265505], [0.000457, 3.306268, 9.92044], [1.653206, 4.960657, 11.572604], [0.000457, 6.611755, 0.004553], [1.653206, 8.262853, 1.657301], [0.000457, 6.611755, 3.307301], [1.648502, 8.262308, 4.9644], [0.000457, 6.611755, 6.614953], [1.648502, 8.262308, 8.265505], [0.000457, 6.611755, 9.922604], [1.653206, 8.262853, 11.572604], [0.000457, 9.88434, 0.004553], [1.697376, 11.525237, 1.701471], [0.000457, 9.917242, 3.309466], [1.653206, 11.569407, 4.963855], [0.000457, 9.919407, 6.614953], [1.653206, 11.569407, 8.266051], [0.000457, 9.917242, 9.92044], [1.697376, 11.525237, 11.528434], [3.338272, 0.001355, 0.004553], [4.959759, 1.654104, 1.657301], [3.30537, 0.001355, 3.309466], [4.960305, 1.6494, 4.9644], [3.303206, 0.001355, 6.614953], [4.960305, 1.6494, 8.265505], [3.30537, 0.001355, 9.92044], [4.959759, 1.654104, 11.572604], [3.30537, 3.306268, 0.004553], [4.960305, 4.961203, 1.652598], [3.322602, 3.3235, 3.326697], [4.955974, 4.956873, 4.96007], [3.297903, 3.298801, 6.614953], [4.955974, 4.956873, 8.269836], [3.322602, 3.3235, 9.903208], [4.960305, 4.961203, 11.577308], [3.303206, 6.611755, 0.004553], [4.960305, 8.262308, 1.652598], [3.297903, 6.611755, 3.301998], [4.955974, 8.266638, 4.96007], [3.316134, 6.611755, 6.614953], [4.955974, 8.266638, 8.269836], [3.297903, 6.611755, 9.927907], [4.960305, 8.262308, 11.577308], [3.30537, 9.917242, 0.004553], [4.959759, 11.569407, 1.657301], [3.322602, 9.900011, 3.326697], [4.960305, 11.57411, 4.9644], [3.297903, 9.92471, 6.614953], [4.960305, 11.57411, 8.265505], [3.322602, 9.900011, 9.903208], [4.959759, 11.569407, 11.572604], [6.610857, 0.001355, 0.004553], [8.261955, 1.654104, 1.657301], [6.610857, 0.001355, 3.307301], [8.26141, 1.6494, 4.9644], [6.610857, 0.001355, 6.614953], [8.26141, 1.6494, 8.265505], [6.610857, 0.001355, 9.922604], [8.261955, 1.654104, 11.572604], [6.610857, 3.304104, 0.004553], [8.26141, 4.961203, 1.652598], [6.610857, 3.298801, 3.301998], [8.26574, 4.956873, 4.96007], [6.610857, 3.317032, 6.614953], [8.26574, 4.956873, 8.269836], [6.610857, 3.298801, 9.927907], [8.26141, 4.961203, 11.577308], [6.610857, 6.611755, 0.004553], [8.26141, 8.262308, 1.652598], [6.610857, 6.611755, 3.320229], [8.26574, 8.266638, 4.96007], [6.610857, 6.611755, 6.614953], [8.26574, 8.266638, 8.269836], [6.610857, 6.611755, 9.909676], [8.26141, 8.262308, 11.577308], [6.610857, 9.919407, 0.004553], [8.261955, 11.569407, 1.657301], [6.610857, 9.92471, 3.301998], [8.26141, 11.57411, 4.9644], [6.610857, 9.906479, 6.614953], [8.26141, 11.57411, 8.265505], [6.610857, 9.92471, 9.927907], [8.261955, 11.569407, 11.572604], [9.883442, 0.001355, 0.004553], [11.524339, 1.698274, 1.701471], [9.916344, 0.001355, 3.309466], [11.568509, 1.654104, 4.963855], [9.918509, 0.001355, 6.614953], [11.568509, 1.654104, 8.266051], [9.916344, 0.001355, 9.92044], [11.524339, 1.698274, 11.528434], [9.916344, 3.306268, 0.004553], [11.568509, 4.960657, 1.657301], [9.899113, 3.3235, 3.326697], [11.573212, 4.961203, 4.9644], [9.923812, 3.298801, 6.614953], [11.573212, 4.961203, 8.265505], [9.899113, 3.3235, 9.903208], [11.568509, 4.960657, 11.572604], [9.918509, 6.611755, 0.004553], [11.568509, 8.262853, 1.657301], [9.923812, 6.611755, 3.301998], [11.573212, 8.262308, 4.9644], [9.905581, 6.611755, 6.614953], [11.573212, 8.262308, 8.265505], [9.923812, 6.611755, 9.927907], [11.568509, 8.262853, 11.572604], [9.916344, 9.917242, 0.004553], [11.524339, 11.525237, 1.701471], [9.899113, 9.900011, 3.326697], [11.568509, 11.569407, 4.963855], [9.923812, 9.92471, 6.614953], [11.568509, 11.569407, 8.266051], [9.899113, 9.900011, 9.903208], [11.524339, 11.525237, 11.528434]]}}, {"cell": "clean Σ11(332) tilt boundary", "k_mesh": [4, 6, 1], "energy_eV": -795537.3763485311, "stress_GPa": [[-1.1712, 0.0, -0.0], [0.0, -0.2354, -0.0], [-0.0, -0.0, 0.5971]], "total_site_moment_bohr_magnetons": 0.0, "start_made_by": "relaxation in the learned potential PET-OMat", "start_angstrom": {"symbols": ["Ta", "Ta", "Ta", "Ta", "Ta", "Ta", "Ta", "Ta", "Ta", "Ta", "Ta", "Ta", "Ta", "Ta", "Ta", "Ta", "Ta", "Ta", "Ta", "Ta", "Ta", "Ta", "Ta", "Ta", "Ta", "Ta", "Ta", "Ta", "Ta", "Ta", "Ta", "Ta", "Ta", "Ta", "Ta", "Ta", "Ta", "Ta", "Ta", "Ta", "Ta", "Ta", "Ta", "Ta", "Ta", "Ta", "Ta", "Ta", "Ta", "Ta", "Ta", "Ta", "Ta", "Ta", "Ta", "Ta", "Ta", "Ta", "Ta", "Ta", "Ta", "Ta", "Ta", "Ta", "Ta", "Ta", "Ta", "Ta", "Ta", "Ta", "Ta", "Ta", "Ta", "Ta", "Ta", "Ta", "Ta", "Ta", "Ta", "Ta"], "cell": [[9.348517, -0.0, 0.0], [0.0, 5.481054, 0.0], [0.0, 0.0, 28.438871]], "positions": [[5.85317, 3.288017, 21.998238], [8.190299, 1.697845, 22.157247], [5.85317, 0.303761, 23.309575], [8.190299, 4.204985, 23.75922], [5.85317, 2.772866, 24.645534], [8.190299, 1.244891, 25.220324], [5.85317, 5.255271, 26.006333], [8.190299, 3.755041, 26.669525], [5.85317, 2.259734, 27.398179], [8.190299, 0.774273, 28.089296], [1.178911, 4.753083, 0.368578], [3.51604, 3.267622, 1.059695], [1.178911, 1.772315, 1.788349], [3.51604, 0.272085, 2.45154], [1.178911, 4.282465, 3.23755], [3.51604, 2.75449, 3.81234], [1.178911, 1.322371, 4.698653], [3.51604, 5.223596, 5.148298], [1.178911, 3.829511, 6.300626], [3.51604, 2.239339, 6.459635], [5.85317, 0.54749, 20.679071], [3.51604, 4.438372, 20.520062], [5.85317, 3.044288, 19.367734], [3.51604, 1.464458, 18.918089], [5.85317, 0.032339, 18.031776], [3.51604, 3.985418, 17.456985], [5.85317, 2.514744, 16.670976], [3.51604, 1.014514, 16.007784], [5.85317, 5.000261, 15.27913], [3.51604, 3.5148, 14.588013], [5.85317, 2.012556, 13.86986], [3.51604, 0.527095, 13.178743], [5.85317, 4.512842, 12.450089], [3.51604, 3.012612, 11.786898], [5.85317, 1.541938, 11.000888], [3.51604, 5.495017, 10.426098], [5.85317, 4.062898, 9.539785], [3.51604, 2.483068, 9.09014], [5.85317, 1.088984, 7.937812], [3.51604, 4.979866, 7.778803], [1.178911, 3.288017, 21.998238], [3.51604, 1.697845, 22.157247], [1.178911, 0.303761, 23.309575], [3.51604, 4.204985, 23.75922], [1.178911, 2.772866, 24.645534], [3.51604, 1.244891, 25.220324], [1.178911, 5.255271, 26.006333], [3.51604, 3.755041, 26.669525], [1.178911, 2.259734, 27.398179], [3.51604, 0.774273, 28.089296], [5.85317, 4.753083, 0.368578], [8.190299, 3.267622, 1.059695], [5.85317, 1.772315, 1.788349], [8.190299, 0.272085, 2.45154], [5.85317, 4.282465, 3.23755], [8.190299, 2.75449, 3.81234], [5.85317, 1.322371, 4.698653], [8.190299, 5.223596, 5.148298], [5.85317, 3.829511, 6.300626], [8.190299, 2.239339, 6.459635], [1.178911, 0.54749, 20.679071], [8.190299, 4.438372, 20.520062], [1.178911, 3.044288, 19.367734], [8.190299, 1.464458, 18.918089], [1.178911, 0.032339, 18.031776], [8.190299, 3.985418, 17.456985], [1.178911, 2.514744, 16.670976], [8.190299, 1.014514, 16.007784], [1.178911, 5.000261, 15.27913], [8.190299, 3.5148, 14.588013], [1.178911, 2.012556, 13.86986], [8.190299, 0.527095, 13.178743], [1.178911, 4.512842, 12.450089], [8.190299, 3.012612, 11.786898], [1.178911, 1.541938, 11.000888], [8.190299, 5.495017, 10.426098], [1.178911, 4.062898, 9.539785], [8.190299, 2.483068, 9.09014], [1.178911, 1.088984, 7.937812], [8.190299, 4.979866, 7.778803]]}, "relaxed_by_dft_angstrom": {"symbols": ["Ta", "Ta", "Ta", "Ta", "Ta", "Ta", "Ta", "Ta", "Ta", "Ta", "Ta", "Ta", "Ta", "Ta", "Ta", "Ta", "Ta", "Ta", "Ta", "Ta", "Ta", "Ta", "Ta", "Ta", "Ta", "Ta", "Ta", "Ta", "Ta", "Ta", "Ta", "Ta", "Ta", "Ta", "Ta", "Ta", "Ta", "Ta", "Ta", "Ta", "Ta", "Ta", "Ta", "Ta", "Ta", "Ta", "Ta", "Ta", "Ta", "Ta", "Ta", "Ta", "Ta", "Ta", "Ta", "Ta", "Ta", "Ta", "Ta", "Ta", "Ta", "Ta", "Ta", "Ta", "Ta", "Ta", "Ta", "Ta", "Ta", "Ta", "Ta", "Ta", "Ta", "Ta", "Ta", "Ta", "Ta", "Ta", "Ta", "Ta"], "cell": [[9.348517, 0.0, 0.0], [0.0, 5.481054, 0.0], [0.0, 0.0, 28.438871]], "positions": [[5.85317, 3.276907, 22.007312], [8.190299, 1.690925, 22.125969], [5.85317, 0.286751, 23.280063], [8.190299, 4.209502, 23.778379], [5.85317, 2.76092, 24.634595], [8.190299, 1.24872, 25.24678], [5.85317, 5.25203, 25.992654], [8.190299, 3.761861, 26.69059], [5.85317, 2.259478, 27.392755], [8.190299, 0.776285, 28.102519], [1.178911, 4.751072, 0.355355], [3.51604, 3.267878, 1.065118], [1.178911, 1.765496, 1.767283], [3.51604, 0.275326, 2.46522], [1.178911, 4.278636, 3.211094], [3.51604, 2.766436, 3.823278], [1.178911, 1.317854, 4.679494], [3.51604, 5.240605, 5.17781], [1.178911, 3.836431, 6.331905], [3.51604, 2.250449, 6.450561], [5.85317, 0.53638, 20.669997], [3.51604, 4.431452, 20.55134], [5.85317, 3.027278, 19.397246], [3.51604, 1.468975, 18.89893], [5.85317, 0.020393, 18.042714], [3.51604, 3.989247, 17.430529], [5.85317, 2.511503, 16.684655], [3.51604, 1.021334, 15.986719], [5.85317, 5.000005, 15.284554], [3.51604, 3.516812, 14.57479], [5.85317, 2.010545, 13.883083], [3.51604, 0.527351, 13.17332], [5.85317, 4.506023, 12.471155], [3.51604, 3.015853, 11.773218], [5.85317, 1.538109, 11.027344], [3.51604, 5.506963, 10.41516], [5.85317, 4.058381, 9.558944], [3.51604, 2.500078, 9.060628], [5.85317, 1.095904, 7.906533], [3.51604, 4.990976, 7.787877], [1.178911, 3.276907, 22.007312], [3.51604, 1.690925, 22.125969], [1.178911, 0.286751, 23.280063], [3.51604, 4.209502, 23.778379], [1.178911, 2.76092, 24.634595], [3.51604, 1.24872, 25.24678], [1.178911, 5.25203, 25.992654], [3.51604, 3.761861, 26.69059], [1.178911, 2.259478, 27.392755], [3.51604, 0.776285, 28.102519], [5.85317, 4.751072, 0.355355], [8.190299, 3.267878, 1.065118], [5.85317, 1.765496, 1.767283], [8.190299, 0.275326, 2.46522], [5.85317, 4.278636, 3.211094], [8.190299, 2.766436, 3.823278], [5.85317, 1.317854, 4.679494], [8.190299, 5.240605, 5.17781], [5.85317, 3.836431, 6.331905], [8.190299, 2.250449, 6.450561], [1.178911, 0.53638, 20.669997], [8.190299, 4.431452, 20.55134], [1.178911, 3.027278, 19.397246], [8.190299, 1.468975, 18.89893], [1.178911, 0.020393, 18.042714], [8.190299, 3.989247, 17.430529], [1.178911, 2.511503, 16.684655], [8.190299, 1.021334, 15.986719], [1.178911, 5.000005, 15.284554], [8.190299, 3.516812, 14.57479], [1.178911, 2.010545, 13.883083], [8.190299, 0.527351, 13.17332], [1.178911, 4.506023, 12.471155], [8.190299, 3.015853, 11.773218], [1.178911, 1.538109, 11.027344], [8.190299, 5.506963, 10.41516], [1.178911, 4.058381, 9.558944], [8.190299, 2.500078, 9.060628], [1.178911, 1.095904, 7.906533], [8.190299, 4.990976, 7.787877]]}}, {"cell": "Σ11(332) tilt boundary with one I", "site": "in place of one Ta, 0.2 Å from site 1, with like sites only 3.05 Å apart, 12 neighbours at 2.68–3.30 Å and the next at 4.41", "energy_from_the_grain_eV": -0.571, "k_mesh": [4, 6, 1], "energy_eV": -793119.4041419539, "stress_GPa": [[-1.4095, -0.0, -0.0], [-0.0, -0.7337, -0.2639], [-0.0, -0.2639, 0.1818]], "total_site_moment_bohr_magnetons": 0.0, "start_made_by": "relaxation in the learned potential PET-OMat", "start_angstrom": {"symbols": ["Ta", "Ta", "Ta", "Ta", "Ta", "Ta", "Ta", "Ta", "Ta", "Ta", "Ta", "Ta", "Ta", "Ta", "Ta", "Ta", "Ta", "Ta", "Ta", "Ta", "Ta", "Ta", "Ta", "Ta", "Ta", "Ta", "Ta", "Ta", "Ta", "Ta", "Ta", "Ta", "Ta", "Ta", "Ta", "Ta", "Ta", "Ta", "Ta", "Ta", "Ta", "Ta", "Ta", "Ta", "Ta", "Ta", "Ta", "Ta", "Ta", "Ta", "Ta", "Ta", "Ta", "Ta", "Ta", "Ta", "Ta", "Ta", "Ta", "I", "Ta", "Ta", "Ta", "Ta", "Ta", "Ta", "Ta", "Ta", "Ta", "Ta", "Ta", "Ta", "Ta", "Ta", "Ta", "Ta", "Ta", "Ta", "Ta", "Ta"], "cell": [[9.348517, 0.0, 0.0], [0.0, 5.481054, 0.0], [0.0, 0.0, 28.438871]], "positions": [[5.856214, 3.210698, 21.973023], [8.193998, 1.622164, 22.206611], [5.857295, 0.198161, 23.243575], [8.193998, 4.137671, 23.796656], [5.855881, 2.672901, 24.608613], [8.193998, 1.173624, 25.254053], [5.856327, 5.165184, 25.972768], [8.193998, 3.678981, 26.6863], [5.852947, 2.171003, 27.379948], [8.193998, 0.688907, 28.085524], [1.188199, 4.66576, 0.34167], [3.51974, 3.169631, 1.048896], [1.179314, 1.680016, 1.756293], [3.51974, 0.170382, 2.442871], [1.173584, 4.178886, 3.20887], [3.51974, 2.642059, 3.79539], [1.210574, 1.193929, 4.671496], [3.51974, 5.139481, 5.144488], [1.193374, 3.815937, 6.433546], [3.51974, 2.249733, 6.415852], [5.856789, 0.583385, 20.636792], [3.51974, 4.477585, 20.6328], [5.85791, 3.124323, 19.369261], [3.51974, 1.55554, 18.942405], [5.856452, 0.117248, 18.025824], [3.51974, 4.070687, 17.453024], [5.856391, 2.604871, 16.679519], [3.51974, 1.108259, 16.005062], [5.85726, 5.094554, 15.291382], [3.51974, 3.608917, 14.58856], [5.85385, 2.104281, 13.8973], [3.51974, 0.62053, 13.18282], [5.852852, 4.60263, 12.495765], [3.51974, 3.115674, 11.775914], [5.862965, 1.631777, 11.074321], [3.51974, 5.608466, 10.400353], [5.866862, 4.134166, 9.610294], [3.51974, 2.59471, 9.032092], [5.827542, 1.162493, 8.085091], [3.51974, 5.08715, 7.744753], [1.183266, 3.210698, 21.973023], [3.51974, 1.620788, 22.208], [1.182185, 0.198161, 23.243575], [3.51974, 4.138245, 23.795421], [1.183599, 2.672901, 24.608613], [3.51974, 1.173155, 25.256103], [1.183153, 5.165184, 25.972768], [3.51974, 3.679671, 26.684619], [1.186533, 2.171003, 27.379948], [3.51974, 0.683988, 28.093213], [5.85128, 4.66576, 0.34167], [8.193998, 3.178628, 1.023685], [5.860165, 1.680016, 1.756293], [8.193998, 0.183575, 2.431191], [5.865896, 4.178886, 3.20887], [8.193998, 2.658212, 3.753028], [5.828906, 1.193929, 4.671496], [8.193998, 5.128433, 5.098001], [5.846106, 3.815937, 6.433546], [8.193998, 2.132759, 6.401663], [1.18269, 0.583385, 20.636792], [8.193998, 4.478423, 20.63681], [1.18157, 3.124323, 19.369261], [8.193998, 1.553925, 18.940513], [1.183028, 0.117248, 18.025824], [8.193998, 4.070602, 17.451643], [1.183089, 2.604871, 16.679519], [8.193998, 1.109123, 16.005451], [1.182219, 5.094554, 15.291382], [8.193998, 3.608752, 14.584536], [1.18563, 2.104281, 13.8973], [8.193998, 0.627706, 13.185903], [1.186628, 4.60263, 12.495765], [8.193998, 3.127245, 11.792295], [1.176515, 1.631777, 11.074321], [8.193998, 5.625116, 10.39815], [1.172617, 4.134166, 9.610294], [8.193998, 2.619245, 9.050712], [1.211938, 1.162493, 8.085091], [8.193998, 5.096213, 7.770662]]}, "relaxed_by_dft_angstrom": {"symbols": ["Ta", "Ta", "Ta", "Ta", "Ta", "Ta", "Ta", "Ta", "Ta", "Ta", "Ta", "Ta", "Ta", "Ta", "Ta", "Ta", "Ta", "Ta", "Ta", "Ta", "Ta", "Ta", "Ta", "Ta", "Ta", "Ta", "Ta", "Ta", "Ta", "Ta", "Ta", "Ta", "Ta", "Ta", "Ta", "Ta", "Ta", "Ta", "Ta", "Ta", "Ta", "Ta", "Ta", "Ta", "Ta", "Ta", "Ta", "Ta", "Ta", "Ta", "Ta", "Ta", "Ta", "Ta", "Ta", "Ta", "Ta", "Ta", "Ta", "I", "Ta", "Ta", "Ta", "Ta", "Ta", "Ta", "Ta", "Ta", "Ta", "Ta", "Ta", "Ta", "Ta", "Ta", "Ta", "Ta", "Ta", "Ta", "Ta", "Ta"], "cell": [[9.348517, 0.0, 0.0], [0.0, 5.481054, 0.0], [0.0, 0.0, 28.438871]], "positions": [[5.857219, 3.234084, 21.982222], [8.193998, 1.650168, 22.189148], [5.856696, 0.227015, 23.261463], [8.193998, 4.153773, 23.798127], [5.855477, 2.699386, 24.617845], [8.193998, 1.187239, 25.243358], [5.85538, 5.182091, 25.97951], [8.193998, 3.692111, 26.680858], [5.854764, 2.184287, 27.386999], [8.193998, 0.69846, 28.088519], [1.187771, 4.669564, 0.348101], [3.51974, 3.178757, 1.055641], [1.187117, 1.692631, 1.768195], [3.51974, 0.172757, 2.444161], [1.169379, 4.193549, 3.215854], [3.51974, 2.65379, 3.794787], [1.215499, 1.213854, 4.693048], [3.51974, 5.16346, 5.128333], [1.177557, 3.807598, 6.394615], [3.51974, 2.310133, 6.431637], [5.857717, 0.5549, 20.656805], [3.51974, 4.454036, 20.589094], [5.857087, 3.082028, 19.377892], [3.51974, 1.520806, 18.931869], [5.856802, 0.085493, 18.040145], [3.51974, 4.054815, 17.447617], [5.856308, 2.586265, 16.686553], [3.51974, 1.099303, 16.000382], [5.85626, 5.082829, 15.294636], [3.51974, 3.600554, 14.590242], [5.857463, 2.102259, 13.887925], [3.51974, 0.614417, 13.180694], [5.853849, 4.594893, 12.480105], [3.51974, 3.103965, 11.784766], [5.853313, 1.628064, 11.053528], [3.51974, 5.58174, 10.402023], [5.873158, 4.135226, 9.601094], [3.51974, 2.582483, 9.06282], [5.822604, 1.164849, 8.099417], [3.51974, 5.097986, 7.740243], [1.182261, 3.234084, 21.982222], [3.51974, 1.652513, 22.177859], [1.182784, 0.227015, 23.261463], [3.51974, 4.157988, 23.791392], [1.184003, 2.699386, 24.617845], [3.51974, 1.191232, 25.250044], [1.1841, 5.182091, 25.97951], [3.51974, 3.688777, 26.681292], [1.184716, 2.184287, 27.386999], [3.51974, 0.694735, 28.092422], [5.851709, 4.669564, 0.348101], [8.193998, 3.194879, 1.024486], [5.852362, 1.692631, 1.768195], [8.193998, 0.197982, 2.42755], [5.8701, 4.193549, 3.215854], [8.193998, 2.653623, 3.776765], [5.823981, 1.213854, 4.693048], [8.193998, 5.116247, 5.073589], [5.861923, 3.807598, 6.394615], [8.193998, 2.099395, 6.409898], [1.181763, 0.5549, 20.656805], [8.193998, 4.451802, 20.595313], [1.182393, 3.082028, 19.377892], [8.193998, 1.51965, 18.928953], [1.182678, 0.085493, 18.040145], [8.193998, 4.051929, 17.443689], [1.183171, 2.586265, 16.686553], [8.193998, 1.09702, 16.00733], [1.18322, 5.082829, 15.294636], [8.193998, 3.604717, 14.587583], [1.182016, 2.102259, 13.887925], [8.193998, 0.62075, 13.176664], [1.185631, 4.594893, 12.480105], [8.193998, 3.122253, 11.80178], [1.186167, 1.628064, 11.053528], [8.193998, 5.618121, 10.403451], [1.166322, 4.135226, 9.601094], [8.193998, 2.600006, 9.04636], [1.216875, 1.164849, 8.099417], [8.193998, 5.092267, 7.774083]]}}, {"cell": "Σ11(332) tilt boundary with one I", "site": "in place of one Ta, with the grains slid, 14 neighbours at 2.86–3.81 Å and the next at 4.29", "energy_from_the_grain_eV": -0.299, "k_mesh": [4, 6, 1], "energy_eV": -793119.0811699246, "stress_GPa": [[-1.7142, -0.0, -0.0], [-0.0, -0.9071, -0.157], [-0.0, -0.157, -1.1299]], "total_site_moment_bohr_magnetons": 0.0, "start_made_by": "relaxation in the learned potential PET-OMat", "start_angstrom": {"symbols": ["Ta", "Ta", "Ta", "Ta", "Ta", "Ta", "Ta", "Ta", "Ta", "Ta", "Ta", "Ta", "Ta", "Ta", "Ta", "Ta", "Ta", "Ta", "Ta", "Ta", "Ta", "Ta", "Ta", "Ta", "Ta", "Ta", "Ta", "Ta", "Ta", "Ta", "Ta", "Ta", "Ta", "Ta", "Ta", "Ta", "Ta", "Ta", "Ta", "Ta", "Ta", "Ta", "Ta", "Ta", "Ta", "Ta", "Ta", "Ta", "Ta", "Ta", "Ta", "Ta", "Ta", "Ta", "Ta", "Ta", "Ta", "Ta", "Ta", "Ta", "Ta", "Ta", "Ta", "Ta", "Ta", "Ta", "Ta", "Ta", "Ta", "Ta", "Ta", "Ta", "Ta", "Ta", "I", "Ta", "Ta", "Ta", "Ta", "Ta"], "cell": [[9.348517, 0.0, 0.0], [0.0, 5.481054, 0.0], [0.0, 0.0, 28.438871]], "positions": [[5.856869, 3.056921, 22.231884], [8.193202, 1.48012, 21.754834], [5.856869, 0.546983, 23.495573], [8.193986, 4.460738, 23.411453], [5.856869, 3.271134, 24.831167], [8.193838, 1.696383, 25.038189], [5.856869, 5.772024, 26.129625], [8.193466, 4.204709, 26.617321], [5.856869, 2.762141, 27.471787], [8.191467, 1.237519, 28.063001], [1.18261, 5.239953, 0.373383], [3.52359, 3.742562, 1.054641], [1.18261, 2.236552, 1.749926], [3.527042, 0.760431, 2.477395], [1.18261, 4.72686, 3.135501], [3.538102, 3.259858, 3.874838], [1.18261, 1.737738, 4.547261], [3.535434, 5.755113, 5.283138], [1.18261, 4.257088, 5.978831], [3.511827, 2.739587, 6.613642], [5.856869, 0.044577, 20.884383], [3.520758, 3.999581, 20.362163], [5.856869, 2.522022, 19.570443], [3.52279, 1.041111, 18.865906], [5.856869, -0.465771, 18.166163], [3.531889, 3.543651, 17.443948], [5.856869, 2.036947, 16.765637], [3.53037, 0.562366, 16.046438], [5.856869, 4.53403, 15.351869], [3.519266, 3.040996, 14.657359], [5.856869, 1.574263, 13.87873], [3.557851, 0.020617, 13.310069], [5.856869, 4.09684, 12.455112], [3.637297, 2.514356, 11.951367], [5.856869, 0.99184, 10.773912], [3.418735, 4.94464, 10.604726], [5.856869, 3.703993, 9.371686], [3.446781, 2.238423, 9.225298], [5.856869, 1.344078, 7.520861], [3.593041, 5.194471, 7.97196], [1.18261, 3.05663, 22.229007], [3.520535, 1.48012, 21.754834], [1.18261, 0.546706, 23.491622], [3.519751, 4.460738, 23.411453], [1.18261, 3.269163, 24.828368], [3.519899, 1.696383, 25.038189], [1.18261, 5.769103, 26.125312], [3.520271, 4.204709, 26.617321], [1.18261, 2.757759, 27.468537], [3.52227, 1.237519, 28.063001], [5.856869, 5.24387, 0.379909], [8.190147, 3.742562, 1.054641], [5.856869, 2.243563, 1.762943], [8.186695, 0.760431, 2.477395], [5.856869, 4.740645, 3.165137], [8.175635, 3.259858, 3.874838], [5.856869, 1.755986, 4.595622], [8.178303, 5.755113, 5.283138], [5.856869, 4.275927, 6.095095], [8.20191, 2.739587, 6.613642], [1.18261, 0.043614, 20.881064], [8.192979, 3.999581, 20.362163], [1.18261, 2.521085, 19.568939], [8.190947, 1.041111, 18.865906], [1.18261, -0.470699, 18.168487], [8.181848, 3.543651, 17.443948], [1.18261, 2.03705, 16.788202], [8.183367, 0.562366, 16.046438], [1.18261, 4.540054, 15.362629], [8.194471, 3.040996, 14.657359], [1.18261, 1.537716, 14.014492], [8.155886, 0.020617, 13.310069], [1.18261, 4.069578, 12.562052], [8.07644, 2.514356, 11.951367], [1.18261, 1.254705, 11.155469], [8.295003, 4.94464, 10.604726], [1.18261, 3.917424, 8.75408], [8.266956, 2.238423, 9.225298], [1.18261, 1.263666, 7.370738], [8.120696, 5.194471, 7.97196]]}, "relaxed_by_dft_angstrom": {"symbols": ["Ta", "Ta", "Ta", "Ta", "Ta", "Ta", "Ta", "Ta", "Ta", "Ta", "Ta", "Ta", "Ta", "Ta", "Ta", "Ta", "Ta", "Ta", "Ta", "Ta", "Ta", "Ta", "Ta", "Ta", "Ta", "Ta", "Ta", "Ta", "Ta", "Ta", "Ta", "Ta", "Ta", "Ta", "Ta", "Ta", "Ta", "Ta", "Ta", "Ta", "Ta", "Ta", "Ta", "Ta", "Ta", "Ta", "Ta", "Ta", "Ta", "Ta", "Ta", "Ta", "Ta", "Ta", "Ta", "Ta", "Ta", "Ta", "Ta", "Ta", "Ta", "Ta", "Ta", "Ta", "Ta", "Ta", "Ta", "Ta", "Ta", "Ta", "Ta", "Ta", "Ta", "Ta", "I", "Ta", "Ta", "Ta", "Ta", "Ta"], "cell": [[9.348517, 0.0, 0.0], [0.0, 5.481054, 0.0], [0.0, 0.0, 28.438871]], "positions": [[5.856869, 3.038984, 22.258356], [8.19291, 1.485321, 21.77074], [5.856869, 0.538024, 23.525949], [8.194214, 4.440615, 23.409011], [5.856869, 3.275397, 24.85158], [8.193756, 1.688389, 24.978456], [5.856869, 5.763744, 26.11728], [8.193519, 4.204129, 26.611638], [5.856869, 2.752355, 27.464], [8.192781, 1.239116, 28.068728], [1.18261, 5.235833, 0.367717], [3.519954, 3.746683, 1.063394], [1.18261, 2.239804, 1.759957], [3.527256, 0.758377, 2.467757], [1.18261, 4.727385, 3.141743], [3.540758, 3.249907, 3.867045], [1.18261, 1.736331, 4.543123], [3.536888, 5.74109, 5.251606], [1.18261, 4.242468, 5.932836], [3.528161, 2.736583, 6.622059], [5.856869, 0.039324, 20.911829], [3.521715, 4.009675, 20.310829], [5.856869, 2.5333, 19.564021], [3.522029, 1.044625, 18.868837], [5.856869, -0.456719, 18.165352], [3.528589, 3.546596, 17.467046], [5.856869, 2.041877, 16.777006], [3.531904, 0.56532, 16.064003], [5.856869, 4.530781, 15.354942], [3.526203, 3.05193, 14.665041], [5.856869, 1.567172, 13.903054], [3.559584, 0.040483, 13.306399], [5.856869, 4.104782, 12.461585], [3.628646, 2.532982, 11.948204], [5.856869, 1.029957, 10.82294], [3.450098, 4.927653, 10.597412], [5.856869, 3.706767, 9.337798], [3.440298, 2.217128, 9.244508], [5.856869, 1.322317, 7.552185], [3.571081, 5.191031, 7.960101], [1.18261, 3.043461, 22.251319], [3.520827, 1.485321, 21.77074], [1.18261, 0.544574, 23.515776], [3.519523, 4.440615, 23.409011], [1.18261, 3.266605, 24.846456], [3.519982, 1.688389, 24.978456], [1.18261, 5.755794, 26.110915], [3.520219, 4.204129, 26.611638], [1.18261, 2.747313, 27.459401], [3.520956, 1.239116, 28.068728], [5.856869, 5.241744, 0.37781], [8.193783, 3.746683, 1.063394], [5.856869, 2.250677, 1.774516], [8.186482, 0.758377, 2.467757], [5.856869, 4.742611, 3.172522], [8.17298, 3.249907, 3.867045], [5.856869, 1.747478, 4.598348], [8.176849, 5.74109, 5.251606], [5.856869, 4.261959, 6.029143], [8.185576, 2.736583, 6.622059], [1.18261, 0.035807, 20.905063], [8.192022, 4.009675, 20.310829], [1.18261, 2.533538, 19.556915], [8.191708, 1.044625, 18.868837], [1.18261, -0.454566, 18.165382], [8.185148, 3.546596, 17.467046], [1.18261, 2.049094, 16.800067], [8.181834, 0.56532, 16.064003], [1.18261, 4.55091, 15.363935], [8.187535, 3.05193, 14.665041], [1.18261, 1.570048, 14.029585], [8.154153, 0.040483, 13.306399], [1.18261, 4.088279, 12.545975], [8.085091, 2.532982, 11.948204], [1.18261, 1.225604, 11.187401], [8.26364, 4.927653, 10.597412], [1.18261, 3.94557, 8.742854], [8.273439, 2.217128, 9.244508], [1.18261, 1.286571, 7.374549], [8.142657, 5.191031, 7.960101]]}}, {"cell": "clean Σ5(310) tilt boundary", "k_mesh": [3, 3, 2], "energy_eV": -1073966.1591123475, "stress_GPa": [[4.445, -0.6152, -0.0], [-0.6152, 2.4712, -0.0], [-0.0, -0.0, -0.3537]], "total_site_moment_bohr_magnetons": 0.0, "start_made_by": "relaxation in the learned potential PET-OMat", "start_angstrom": {"symbols": ["Ta", "Ta", "Ta", "Ta", "Ta", "Ta", "Ta", "Ta", "Ta", "Ta", "Ta", "Ta", "Ta", "Ta", "Ta", "Ta", "Ta", "Ta", "Ta", "Ta", "Ta", "Ta", "Ta", "Ta", "Ta", "Ta", "Ta", "Ta", "Ta", "Ta", "Ta", "Ta", "Ta", "Ta", "Ta", "Ta", "Ta", "Ta", "Ta", "Ta", "Ta", "Ta", "Ta", "Ta", "Ta", "Ta", "Ta", "Ta", "Ta", "Ta", "Ta", "Ta", "Ta", "Ta", "Ta", "Ta", "Ta", "Ta", "Ta", "Ta", "Ta", "Ta", "Ta", "Ta", "Ta", "Ta", "Ta", "Ta", "Ta", "Ta", "Ta", "Ta", "Ta", "Ta", "Ta", "Ta", "Ta", "Ta", "Ta", "Ta", "Ta", "Ta", "Ta", "Ta", "Ta", "Ta", "Ta", "Ta", "Ta", "Ta", "Ta", "Ta", "Ta", "Ta", "Ta", "Ta", "Ta", "Ta", "Ta", "Ta", "Ta", "Ta", "Ta", "Ta", "Ta", "Ta", "Ta", "Ta"], "cell": [[9.9156, 0.0, 0.0], [0.0, 10.45196, 0.0], [0.0, 0.0, 19.384134]], "positions": [[1.905677, 3.169323, 15.113275], [3.270764, 1.072866, 16.340495], [3.306898, 4.195458, 17.277204], [1.675744, 2.128927, 18.342843], [9.922451, 0.007897, 19.390489], [3.295758, 3.112848, 1.054], [1.664604, 1.046316, 2.11964], [1.700738, 4.168909, 3.056348], [3.065825, 2.072451, 4.283569], [1.079377, 0.556333, 13.975636], [4.097064, 3.685856, 12.748415], [2.480598, 1.582468, 11.811707], [2.502044, 4.741917, 10.746067], [0.833151, 2.620887, 9.698422], [2.469458, 0.499858, 8.650776], [2.490904, 3.659306, 7.585136], [0.874438, 1.555919, 6.648428], [3.892125, 4.685441, 5.421208], [3.558277, 8.395303, 15.113275], [4.923364, 6.298846, 16.340495], [4.959498, 9.421438, 17.277204], [3.328344, 7.354907, 18.342843], [1.659451, 5.233877, 19.390489], [4.948358, 8.338828, 1.054], [3.317204, 6.272296, 2.11964], [3.353338, 9.394889, 3.056348], [4.718425, 7.298431, 4.283569], [2.731977, 5.782313, 13.975636], [5.749664, 8.911836, 12.748415], [4.133198, 6.808448, 11.811707], [4.154644, 9.967897, 10.746067], [2.485751, 7.846867, 9.698422], [4.122058, 5.725838, 8.650776], [4.143504, 8.885286, 7.585136], [2.527038, 6.781899, 6.648428], [5.544725, 9.911421, 5.421208], [5.210877, 3.169323, 15.113275], [6.575964, 1.072866, 16.340495], [6.612098, 4.195458, 17.277204], [4.980944, 2.128927, 18.342843], [3.312051, 0.007897, 19.390489], [6.600958, 3.112848, 1.054], [4.969804, 1.046316, 2.11964], [5.005938, 4.168909, 3.056348], [6.371025, 2.072451, 4.283569], [4.384577, 0.556333, 13.975636], [7.402264, 3.685856, 12.748415], [5.785798, 1.582468, 11.811707], [5.807244, 4.741917, 10.746067], [4.138351, 2.620887, 9.698422], [5.774658, 0.499858, 8.650776], [5.796104, 3.659306, 7.585136], [4.179638, 1.555919, 6.648428], [7.197325, 4.685441, 5.421208], [6.863477, 8.395303, 15.113275], [8.228564, 6.298846, 16.340495], [8.264698, 9.421438, 17.277204], [6.633544, 7.354907, 18.342843], [4.964651, 5.233877, 19.390489], [8.253558, 8.338828, 1.054], [6.622404, 6.272296, 2.11964], [6.658538, 9.394889, 3.056348], [8.023625, 7.298431, 4.283569], [6.037177, 5.782313, 13.975636], [9.054864, 8.911836, 12.748415], [7.438398, 6.808448, 11.811707], [7.459844, 9.967897, 10.746067], [5.790951, 7.846867, 9.698422], [7.427258, 5.725838, 8.650776], [7.448704, 8.885286, 7.585136], [5.832238, 6.781899, 6.648428], [8.849925, 9.911421, 5.421208], [8.516077, 3.169323, 15.113275], [9.881164, 1.072866, 16.340495], [9.917298, 4.195458, 17.277204], [8.286144, 2.128927, 18.342843], [6.617251, 0.007897, 19.390489], [9.906158, 3.112848, 1.054], [8.275004, 1.046316, 2.11964], [8.311138, 4.168909, 3.056348], [9.676225, 2.072451, 4.283569], [7.689777, 0.556333, 13.975636], [0.791864, 3.685856, 12.748415], [9.090998, 1.582468, 11.811707], [9.112444, 4.741917, 10.746067], [7.443551, 2.620887, 9.698422], [9.079858, 0.499858, 8.650776], [9.101304, 3.659306, 7.585136], [7.484838, 1.555919, 6.648428], [0.586925, 4.685441, 5.421208], [0.253077, 8.395303, 15.113275], [1.618164, 6.298846, 16.340495], [1.654298, 9.421438, 17.277204], [0.023144, 7.354907, 18.342843], [8.269851, 5.233877, 19.390489], [1.643158, 8.338828, 1.054], [9.927604, 6.272296, 2.11964], [0.048138, 9.394889, 3.056348], [1.413225, 7.298431, 4.283569], [9.342377, 5.782313, 13.975636], [2.444464, 8.911836, 12.748415], [0.827998, 6.808448, 11.811707], [0.849444, 9.967897, 10.746067], [9.096151, 7.846867, 9.698422], [0.816858, 5.725838, 8.650776], [0.838304, 8.885286, 7.585136], [9.137438, 6.781899, 6.648428], [2.239525, 9.911421, 5.421208]]}, "relaxed_by_dft_angstrom": {"symbols": ["Ta", "Ta", "Ta", "Ta", "Ta", "Ta", "Ta", "Ta", "Ta", "Ta", "Ta", "Ta", "Ta", "Ta", "Ta", "Ta", "Ta", "Ta", "Ta", "Ta", "Ta", "Ta", "Ta", "Ta", "Ta", "Ta", "Ta", "Ta", "Ta", "Ta", "Ta", "Ta", "Ta", "Ta", "Ta", "Ta", "Ta", "Ta", "Ta", "Ta", "Ta", "Ta", "Ta", "Ta", "Ta", "Ta", "Ta", "Ta", "Ta", "Ta", "Ta", "Ta", "Ta", "Ta", "Ta", "Ta", "Ta", "Ta", "Ta", "Ta", "Ta", "Ta", "Ta", "Ta", "Ta", "Ta", "Ta", "Ta", "Ta", "Ta", "Ta", "Ta", "Ta", "Ta", "Ta", "Ta", "Ta", "Ta", "Ta", "Ta", "Ta", "Ta", "Ta", "Ta", "Ta", "Ta", "Ta", "Ta", "Ta", "Ta", "Ta", "Ta", "Ta", "Ta", "Ta", "Ta", "Ta", "Ta", "Ta", "Ta", "Ta", "Ta", "Ta", "Ta", "Ta", "Ta", "Ta", "Ta"], "cell": [[9.9156, 0.0, 0.0], [0.0, 10.45196, 0.0], [0.0, 0.0, 19.384134]], "positions": [[1.894236, 3.07881, 15.076923], [3.283706, 1.064273, 16.367725], [3.313852, 4.16955, 17.258926], [1.668382, 2.124021, 18.364263], [9.922451, 0.007897, 19.390489], [3.30312, 3.117753, 1.03258], [1.65765, 1.072225, 2.137918], [1.687796, 4.177501, 3.029118], [3.077266, 2.162964, 4.31992], [1.067936, 0.46582, 14.011987], [4.110006, 3.677263, 12.721185], [2.487552, 1.55656, 11.829985], [2.494682, 4.737011, 10.724647], [0.833151, 2.620887, 9.698422], [2.47682, 0.504763, 8.672196], [2.48395, 3.685215, 7.566859], [0.861496, 1.564511, 6.675658], [3.903566, 4.775954, 5.384856], [3.546836, 8.30479, 15.076923], [4.936306, 6.290253, 16.367725], [4.966452, 9.39553, 17.258926], [3.320982, 7.350001, 18.364263], [1.659451, 5.233877, 19.390489], [4.95572, 8.343733, 1.03258], [3.31025, 6.298205, 2.137918], [3.340396, 9.403481, 3.029118], [4.729866, 7.388944, 4.31992], [2.720536, 5.6918, 14.011987], [5.762606, 8.903243, 12.721185], [4.140152, 6.78254, 11.829985], [4.147282, 9.962991, 10.724647], [2.485751, 7.846867, 9.698422], [4.12942, 5.730743, 8.672196], [4.13655, 8.911195, 7.566859], [2.514096, 6.790491, 6.675658], [5.556166, 10.001934, 5.384856], [5.199436, 3.07881, 15.076923], [6.588906, 1.064273, 16.367725], [6.619052, 4.16955, 17.258926], [4.973582, 2.124021, 18.364263], [3.312051, 0.007897, 19.390489], [6.60832, 3.117753, 1.03258], [4.96285, 1.072225, 2.137918], [4.992996, 4.177501, 3.029118], [6.382466, 2.162964, 4.31992], [4.373136, 0.46582, 14.011987], [7.415206, 3.677263, 12.721185], [5.792752, 1.55656, 11.829985], [5.799882, 4.737011, 10.724647], [4.138351, 2.620887, 9.698422], [5.78202, 0.504763, 8.672196], [5.78915, 3.685215, 7.566859], [4.166696, 1.564511, 6.675658], [7.208766, 4.775954, 5.384856], [6.852036, 8.30479, 15.076923], [8.241506, 6.290253, 16.367725], [8.271652, 9.39553, 17.258926], [6.626182, 7.350001, 18.364263], [4.964651, 5.233877, 19.390489], [8.26092, 8.343733, 1.03258], [6.61545, 6.298205, 2.137918], [6.645596, 9.403481, 3.029118], [8.035066, 7.388944, 4.31992], [6.025736, 5.6918, 14.011987], [9.067806, 8.903243, 12.721185], [7.445352, 6.78254, 11.829985], [7.452482, 9.962991, 10.724647], [5.790951, 7.846867, 9.698422], [7.43462, 5.730743, 8.672196], [7.44175, 8.911195, 7.566859], [5.819296, 6.790491, 6.675658], [8.861366, 10.001934, 5.384856], [8.504636, 3.07881, 15.076923], [9.894106, 1.064273, 16.367725], [9.924252, 4.16955, 17.258926], [8.278782, 2.124021, 18.364263], [6.617251, 0.007897, 19.390489], [9.91352, 3.117753, 1.03258], [8.26805, 1.072225, 2.137918], [8.298196, 4.177501, 3.029118], [9.687666, 2.162964, 4.31992], [7.678336, 0.46582, 14.011987], [0.804806, 3.677263, 12.721185], [9.097952, 1.55656, 11.829985], [9.105082, 4.737011, 10.724647], [7.443551, 2.620887, 9.698422], [9.08722, 0.504763, 8.672196], [9.09435, 3.685215, 7.566859], [7.471896, 1.564511, 6.675658], [0.598366, 4.775954, 5.384856], [0.241636, 8.30479, 15.076923], [1.631106, 6.290253, 16.367725], [1.661252, 9.39553, 17.258926], [0.015782, 7.350001, 18.364263], [8.269851, 5.233877, 19.390489], [1.65052, 8.343733, 1.03258], [9.92065, 6.298205, 2.137918], [0.035196, 9.403481, 3.029118], [1.424666, 7.388944, 4.31992], [9.330936, 5.6918, 14.011987], [2.457406, 8.903243, 12.721185], [0.834952, 6.78254, 11.829985], [0.842082, 9.962991, 10.724647], [9.096151, 7.846867, 9.698422], [0.82422, 5.730743, 8.672196], [0.83135, 8.911195, 7.566859], [9.124496, 6.790491, 6.675658], [2.250966, 10.001934, 5.384856]]}}, {"cell": "Σ5(310) tilt boundary with one I", "site": "in place of one Ta, 0.3 Å from site 2, 11 neighbours at 2.76–3.40 Å and the next at 3.90", "energy_from_the_grain_eV": -0.957, "k_mesh": [3, 3, 2], "energy_eV": -1071548.572520284, "stress_GPa": [[3.241, -0.4248, 0.4367], [-0.4248, 1.58, -0.0265], [0.4367, -0.0265, -0.6963]], "total_site_moment_bohr_magnetons": 0.0, "start_made_by": "relaxation in the learned potential PET-OMat", "start_angstrom": {"symbols": ["Ta", "Ta", "Ta", "Ta", "Ta", "Ta", "Ta", "Ta", "Ta", "Ta", "Ta", "Ta", "Ta", "Ta", "Ta", "Ta", "I", "Ta", "Ta", "Ta", "Ta", "Ta", "Ta", "Ta", "Ta", "Ta", "Ta", "Ta", "Ta", "Ta", "Ta", "Ta", "Ta", "Ta", "Ta", "Ta", "Ta", "Ta", "Ta", "Ta", "Ta", "Ta", "Ta", "Ta", "Ta", "Ta", "Ta", "Ta", "Ta", "Ta", "Ta", "Ta", "Ta", "Ta", "Ta", "Ta", "Ta", "Ta", "Ta", "Ta", "Ta", "Ta", "Ta", "Ta", "Ta", "Ta", "Ta", "Ta", "Ta", "Ta", "Ta", "Ta", "Ta", "Ta", "Ta", "Ta", "Ta", "Ta", "Ta", "Ta", "Ta", "Ta", "Ta", "Ta", "Ta", "Ta", "Ta", "Ta", "Ta", "Ta", "Ta", "Ta", "Ta", "Ta", "Ta", "Ta", "Ta", "Ta", "Ta", "Ta", "Ta", "Ta", "Ta", "Ta", "Ta", "Ta", "Ta", "Ta"], "cell": [[9.9156, 0.0, 0.0], [0.0, 10.45196, 0.0], [0.0, 0.0, 19.384134]], "positions": [[1.914427, 3.072396, 15.083388], [3.300829, 1.059702, 16.383196], [3.335601, 4.160519, 17.274521], [1.696582, 2.120636, 18.373135], [9.955309, -0.001021, 19.387127], [3.350894, 3.114616, 1.064589], [1.69334, 1.07366, 2.161977], [1.740959, 4.125712, 3.117044], [3.437783, 2.1112, 4.170087], [1.058204, 0.472205, 14.022555], [4.084393, 3.678644, 12.732037], [2.456285, 1.562447, 11.834418], [2.456328, 4.734218, 10.723167], [0.793064, 2.641822, 9.746027], [2.49709, 0.480628, 8.741395], [2.420578, 3.719544, 7.532356], [0.724431, 1.481201, 6.788976], [3.814355, 4.849504, 5.373773], [3.559602, 8.298886, 15.081411], [4.950654, 6.280827, 16.378016], [4.988999, 9.383699, 17.256459], [3.344764, 7.33814, 18.369927], [1.690794, 5.223374, 19.399485], [4.995365, 8.321237, 1.015186], [3.34132, 6.265454, 2.154772], [3.380181, 9.412103, 2.985871], [4.653711, 7.458304, 4.349896], [2.707344, 5.694244, 14.019004], [5.740046, 8.902956, 12.742587], [4.108413, 6.779853, 11.833899], [4.118184, 9.9581, 10.754982], [2.451151, 7.858114, 9.707326], [4.09227, 5.743724, 8.6725], [4.115403, 8.924475, 7.570164], [2.469912, 6.837775, 6.707771], [5.494346, 10.095677, 5.341668], [5.200929, 3.081386, 15.083173], [6.604018, 1.061286, 16.371036], [6.642954, 4.158269, 17.2631], [5.003442, 2.121258, 18.362685], [3.336395, -0.001514, 19.377427], [6.651558, 3.114881, 1.027667], [5.052615, 1.043424, 2.093327], [5.058565, 4.166872, 3.082459], [6.602558, 2.09935, 4.219386], [4.341238, 0.482416, 14.015075], [7.392837, 3.67995, 12.741592], [5.761862, 1.567294, 11.849355], [5.76199, 4.735462, 10.735157], [4.08846, 2.635381, 9.694962], [5.739552, 0.520758, 8.704274], [5.73682, 3.722066, 7.575253], [4.1695, 1.606359, 6.703152], [7.269523, 4.749429, 5.41715], [6.866612, 8.292702, 15.08265], [8.258308, 6.278756, 16.380957], [8.29367, 9.386181, 17.258025], [6.651193, 7.338499, 18.366572], [4.991712, 5.22548, 19.398066], [8.294559, 8.320187, 1.029793], [6.626469, 6.286656, 2.143468], [6.677331, 9.352601, 3.040153], [8.155656, 7.330137, 4.272326], [6.003386, 5.698688, 14.01387], [9.04802, 8.893656, 12.751713], [7.421547, 6.779792, 11.841357], [7.401467, 9.950192, 10.774113], [5.747712, 7.84137, 9.708268], [7.377132, 5.75034, 8.688577], [7.384843, 8.945123, 7.591682], [5.800696, 6.799573, 6.655729], [8.65153, 9.983893, 5.273123], [8.519385, 3.073643, 15.082583], [9.912036, 1.060825, 16.377509], [9.952511, 4.157711, 17.266031], [8.311472, 2.119844, 18.360684], [6.653382, -0.007986, 19.369642], [9.978129, 3.110531, 1.052906], [8.333504, 1.045023, 2.118057], [8.324243, 4.174578, 3.017163], [9.79639, 2.203874, 4.245873], [7.672075, 0.470487, 14.022859], [0.782873, 3.679771, 12.741545], [9.068116, 1.55965, 11.84587], [9.073437, 4.737006, 10.735084], [7.40094, 2.638113, 9.722578], [8.982106, 0.483972, 8.780472], [9.031107, 3.75638, 7.588654], [7.404672, 1.582586, 6.717646], [0.426607, 5.023495, 5.309088], [0.255742, 8.295421, 15.085982], [1.651113, 6.281706, 16.38068], [1.682756, 9.386018, 17.263577], [0.040687, 7.339456, 18.370964], [8.305225, 5.21923, 19.385952], [1.672019, 8.329344, 1.025935], [9.973335, 6.270352, 2.141986], [0.066978, 9.419792, 3.036722], [1.482885, 7.447002, 4.309392], [9.31687, 5.696184, 14.019361], [2.431328, 8.894978, 12.745914], [0.809422, 6.781334, 11.839515], [0.816094, 9.960543, 10.750262], [9.06697, 7.864263, 9.713042], [0.792206, 5.737324, 8.681136], [0.791694, 8.95465, 7.570364], [9.068286, 6.868562, 6.73802], [2.332799, 10.002794, 5.355207]]}, "relaxed_by_dft_angstrom": {"symbols": ["Ta", "Ta", "Ta", "Ta", "Ta", "Ta", "Ta", "Ta", "Ta", "Ta", "Ta", "Ta", "Ta", "Ta", "Ta", "Ta", "I", "Ta", "Ta", "Ta", "Ta", "Ta", "Ta", "Ta", "Ta", "Ta", "Ta", "Ta", "Ta", "Ta", "Ta", "Ta", "Ta", "Ta", "Ta", "Ta", "Ta", "Ta", "Ta", "Ta", "Ta", "Ta", "Ta", "Ta", "Ta", "Ta", "Ta", "Ta", "Ta", "Ta", "Ta", "Ta", "Ta", "Ta", "Ta", "Ta", "Ta", "Ta", "Ta", "Ta", "Ta", "Ta", "Ta", "Ta", "Ta", "Ta", "Ta", "Ta", "Ta", "Ta", "Ta", "Ta", "Ta", "Ta", "Ta", "Ta", "Ta", "Ta", "Ta", "Ta", "Ta", "Ta", "Ta", "Ta", "Ta", "Ta", "Ta", "Ta", "Ta", "Ta", "Ta", "Ta", "Ta", "Ta", "Ta", "Ta", "Ta", "Ta", "Ta", "Ta", "Ta", "Ta", "Ta", "Ta", "Ta", "Ta", "Ta", "Ta"], "cell": [[9.9156, 0.0, 0.0], [0.0, 10.45196, 0.0], [0.0, 0.0, 19.384134]], "positions": [[2.032436, 3.028455, 15.088466], [3.356051, 1.064403, 16.425969], [3.350134, 4.2231, 17.29296], [1.725782, 2.164435, 18.383721], [9.990089, 0.048334, 19.402039], [3.387646, 3.150865, 1.089299], [1.715933, 1.122497, 2.169495], [1.788199, 4.164763, 3.135406], [3.539261, 2.103774, 4.147356], [1.058083, 0.483513, 14.002964], [4.073853, 3.624, 12.715228], [2.393607, 1.566207, 11.805156], [2.417712, 4.699956, 10.734198], [0.759564, 2.595093, 9.734197], [2.457116, 0.428314, 8.738102], [2.355848, 3.678649, 7.522555], [0.696417, 1.390565, 6.760984], [3.70772, 4.843532, 5.373544], [3.503254, 8.324543, 15.083891], [4.969684, 6.317523, 16.357076], [5.04461, 9.396762, 17.224456], [3.374832, 7.384463, 18.346559], [1.735066, 5.254196, 19.393046], [5.03414, 8.367053, 1.013136], [3.390042, 6.286028, 2.128248], [3.412938, 9.495128, 2.98119], [4.586134, 7.481374, 4.330878], [2.786153, 5.64183, 14.031716], [5.684819, 8.896748, 12.811492], [4.087131, 6.761109, 11.828826], [4.10806, 9.919624, 10.780436], [2.421799, 7.802136, 9.711047], [4.069911, 5.699029, 8.654954], [4.116249, 8.863724, 7.592744], [2.431682, 6.841147, 6.726786], [5.478527, 10.056758, 5.376434], [5.125503, 3.151347, 15.12736], [6.610036, 1.103294, 16.34545], [6.649597, 4.203004, 17.275146], [5.051852, 2.167865, 18.363673], [3.376134, 0.037156, 19.374222], [6.677756, 3.150671, 1.042232], [5.107356, 1.068445, 2.06779], [5.130112, 4.234399, 3.135696], [6.689706, 2.059194, 4.167186], [4.178868, 0.544106, 13.971613], [7.361136, 3.647709, 12.720455], [5.743433, 1.525705, 11.854057], [5.728893, 4.693191, 10.714629], [4.048867, 2.596958, 9.689265], [5.699179, 0.477892, 8.702218], [5.673223, 3.681781, 7.534377], [4.094456, 1.566889, 6.719245], [7.353812, 4.649734, 5.447677], [6.983874, 8.246857, 15.08665], [8.314225, 6.277431, 16.425729], [8.304098, 9.447285, 17.282342], [6.677015, 7.381984, 18.365348], [5.029121, 5.276217, 19.406671], [8.325746, 8.365127, 1.050883], [6.642214, 6.347657, 2.150554], [6.710959, 9.391296, 3.075647], [8.247066, 7.323872, 4.245297], [6.023799, 5.696403, 13.994312], [9.047487, 8.844978, 12.725835], [7.355678, 6.783306, 11.802554], [7.358362, 9.918417, 10.783991], [5.721324, 7.80829, 9.712043], [7.320644, 5.700892, 8.671252], [7.338433, 8.89974, 7.583913], [5.7873, 6.738872, 6.608443], [8.611452, 9.996796, 5.28495], [8.461676, 3.106165, 15.088608], [9.927912, 1.099166, 16.368057], [10.01097, 4.173767, 17.240749], [8.341917, 2.168432, 18.354594], [6.696761, 0.031725, 19.371806], [10.026575, 3.15678, 1.065089], [8.39176, 1.062072, 2.116256], [8.352836, 4.263389, 2.994893], [9.708718, 2.278729, 4.283393], [7.764364, 0.414363, 14.040563], [0.721957, 3.675447, 12.820252], [9.048091, 1.542524, 11.83992], [9.057556, 4.702115, 10.747793], [7.371783, 2.590527, 9.711269], [8.946571, 0.434234, 8.748463], [9.032436, 3.685234, 7.606956], [7.330624, 1.58908, 6.717452], [0.416843, 5.005764, 5.325807], [0.16524, 8.374005, 15.133455], [1.656258, 6.327557, 16.350663], [1.690817, 9.428841, 17.26949], [0.088308, 7.384604, 18.367375], [8.345231, 5.255797, 19.384454], [1.703002, 8.381464, 1.034664], [10.036015, 6.304189, 2.109488], [0.126854, 9.435234, 3.065223], [1.577955, 7.386536, 4.251277], [9.143734, 5.768235, 13.970564], [2.391559, 8.870327, 12.726414], [0.796543, 6.729635, 11.851001], [0.78294, 9.925337, 10.732197], [9.029067, 7.813328, 9.709117], [0.759956, 5.684075, 8.678198], [0.740106, 8.903412, 7.562246], [8.994157, 6.81342, 6.758701], [2.402674, 9.911286, 5.405913]]}}, {"cell": "Σ5(310) tilt boundary with one I", "site": "in place of one Ta, 0.5 Å from site 1, with like sites only 2.94 Å apart, 10 neighbours at 2.76–3.27 Å and the next at 3.78", "energy_from_the_grain_eV": -0.955, "k_mesh": [3, 3, 2], "energy_eV": -1071548.5604154607, "stress_GPa": [[3.4045, -0.3492, -0.2341], [-0.3492, 1.7642, -0.105], [-0.2341, -0.105, -1.0687]], "total_site_moment_bohr_magnetons": 0.0, "start_made_by": "relaxation in the learned potential PET-OMat", "start_angstrom": {"symbols": ["Ta", "Ta", "Ta", "Ta", "Ta", "Ta", "Ta", "Ta", "Ta", "Ta", "Ta", "Ta", "Ta", "Ta", "Ta", "Ta", "Ta", "Ta", "Ta", "Ta", "Ta", "Ta", "Ta", "Ta", "Ta", "Ta", "Ta", "Ta", "Ta", "Ta", "Ta", "Ta", "Ta", "Ta", "Ta", "Ta", "Ta", "Ta", "Ta", "Ta", "Ta", "Ta", "Ta", "Ta", "Ta", "Ta", "Ta", "Ta", "Ta", "Ta", "Ta", "Ta", "Ta", "Ta", "Ta", "Ta", "Ta", "Ta", "Ta", "Ta", "Ta", "Ta", "Ta", "Ta", "Ta", "Ta", "Ta", "Ta", "Ta", "Ta", "Ta", "Ta", "Ta", "Ta", "Ta", "Ta", "Ta", "Ta", "Ta", "Ta", "Ta", "Ta", "Ta", "Ta", "Ta", "Ta", "Ta", "Ta", "Ta", "Ta", "Ta", "Ta", "Ta", "Ta", "Ta", "Ta", "Ta", "Ta", "Ta", "I", "Ta", "Ta", "Ta", "Ta", "Ta", "Ta", "Ta", "Ta"], "cell": [[9.9156, 0.0, 0.0], [0.0, 10.45196, 0.0], [0.0, 0.0, 19.384134]], "positions": [[2.029357, 2.957934, 15.038666], [3.325374, 1.071859, 16.409656], [3.341665, 4.200315, 17.259857], [1.683473, 2.146597, 18.37732], [9.930075, 0.030774, 19.411827], [3.319105, 3.138951, 1.042595], [1.662595, 1.093443, 2.146659], [1.698309, 4.19335, 3.034235], [3.075985, 2.175429, 4.332539], [1.098109, 0.389193, 14.036408], [4.118216, 3.622753, 12.688685], [2.463506, 1.535094, 11.842014], [2.457664, 4.712543, 10.743082], [0.819959, 2.602978, 9.715114], [2.465779, 0.494887, 8.684803], [2.472365, 3.67237, 7.566623], [0.859224, 1.549626, 6.678143], [3.906617, 4.777521, 5.390064], [3.553807, 8.299318, 15.102737], [4.984766, 6.323072, 16.412434], [4.96068, 9.434836, 17.311771], [3.324172, 7.362303, 18.385827], [1.679833, 5.248965, 19.393473], [4.96595, 8.362575, 1.052525], [3.316658, 6.314806, 2.148629], [3.341702, 9.424552, 3.030833], [4.707537, 7.419136, 4.331238], [2.952318, 5.587867, 14.105091], [5.770996, 8.867384, 12.72608], [4.119351, 6.769532, 11.799086], [4.135966, 9.950204, 10.728514], [2.481893, 7.834034, 9.68963], [4.115923, 5.710951, 8.657404], [4.135386, 8.896872, 7.562101], [2.506031, 6.777352, 6.677757], [5.548443, 10.015177, 5.393085], [5.190828, 3.126031, 15.080892], [6.605766, 1.108923, 16.388367], [6.677032, 4.20995, 17.255784], [5.001284, 2.168671, 18.389415], [3.319018, 0.031893, 19.410385], [6.625446, 3.14371, 1.044869], [4.972778, 1.092668, 2.15282], [5.002612, 4.198917, 3.035566], [6.37101, 2.186287, 4.335107], [4.367674, 0.44646, 14.028307], [7.327588, 3.60342, 12.67387], [5.777246, 1.507452, 11.809491], [5.775686, 4.715622, 10.680831], [4.115277, 2.605728, 9.690286], [5.778428, 0.492812, 8.667648], [5.784391, 3.670821, 7.551733], [4.157721, 1.559922, 6.682387], [7.233804, 4.766097, 5.393399], [6.701784, 8.429905, 15.205972], [8.278293, 6.334266, 16.392503], [8.277466, 9.422718, 17.296554], [6.641729, 7.38326, 18.403039], [4.98831, 5.254421, 19.411538], [8.269292, 8.365444, 1.058297], [6.623484, 6.319032, 2.151622], [6.653947, 9.421713, 3.050156], [8.049949, 7.394902, 4.322607], [5.926735, 5.742445, 13.982313], [9.052023, 8.913482, 12.728738], [7.382269, 6.784561, 11.714758], [7.456225, 9.939303, 10.721418], [5.765885, 7.849834, 9.658934], [7.420947, 5.718675, 8.656036], [7.44177, 8.902833, 7.555618], [5.821055, 6.777249, 6.657264], [8.88107, 9.992207, 5.39755], [8.506581, 3.020783, 15.0731], [9.898048, 1.082632, 16.368742], [9.987033, 4.176567, 17.257063], [8.300837, 2.156052, 18.378388], [6.634719, 0.042196, 19.421368], [9.931092, 3.140164, 1.035324], [8.274984, 1.094183, 2.152223], [8.311179, 4.197141, 3.03133], [9.681268, 2.179531, 4.33468], [7.668599, 0.466442, 14.028515], [0.790384, 3.709173, 12.796286], [9.115989, 1.551032, 11.856914], [9.079983, 4.685241, 10.683724], [7.436462, 2.597694, 9.696651], [9.084408, 0.492944, 8.67688], [9.094139, 3.66757, 7.567631], [7.474308, 1.551559, 6.671942], [0.604946, 4.769459, 5.391111], [0.177814, 8.395115, 15.167381], [1.71597, 6.314617, 16.392751], [1.657088, 9.409706, 17.26457], [0.022938, 7.354537, 18.361749], [8.292102, 5.257803, 19.39457], [1.653048, 8.358083, 1.039516], [9.931208, 6.313509, 2.141725], [0.044253, 9.420292, 3.035283], [1.423437, 7.398677, 4.327514], [9.047927, 5.72375, 13.826614], [2.450878, 8.854704, 12.724254], [0.865924, 6.765198, 11.812451], [0.835476, 9.93593, 10.740927], [9.102463, 7.831756, 9.68662], [0.817343, 5.717553, 8.683782], [0.827889, 8.901552, 7.568832], [9.125541, 6.778628, 6.675185], [2.268132, 9.993189, 5.397448]]}, "relaxed_by_dft_angstrom": {"symbols": ["Ta", "Ta", "Ta", "Ta", "Ta", "Ta", "Ta", "Ta", "Ta", "Ta", "Ta", "Ta", "Ta", "Ta", "Ta", "Ta", "Ta", "Ta", "Ta", "Ta", "Ta", "Ta", "Ta", "Ta", "Ta", "Ta", "Ta", "Ta", "Ta", "Ta", "Ta", "Ta", "Ta", "Ta", "Ta", "Ta", "Ta", "Ta", "Ta", "Ta", "Ta", "Ta", "Ta", "Ta", "Ta", "Ta", "Ta", "Ta", "Ta", "Ta", "Ta", "Ta", "Ta", "Ta", "Ta", "Ta", "Ta", "Ta", "Ta", "Ta", "Ta", "Ta", "Ta", "Ta", "Ta", "Ta", "Ta", "Ta", "Ta", "Ta", "Ta", "Ta", "Ta", "Ta", "Ta", "Ta", "Ta", "Ta", "Ta", "Ta", "Ta", "Ta", "Ta", "Ta", "Ta", "Ta", "Ta", "Ta", "Ta", "Ta", "Ta", "Ta", "Ta", "Ta", "Ta", "Ta", "Ta", "Ta", "Ta", "I", "Ta", "Ta", "Ta", "Ta", "Ta", "Ta", "Ta", "Ta"], "cell": [[9.9156, 0.0, 0.0], [0.0, 10.45196, 0.0], [0.0, 0.0, 19.384134]], "positions": [[2.050134, 2.996982, 15.069257], [3.361587, 1.089569, 16.415507], [3.362063, 4.215533, 17.28608], [1.725194, 2.158055, 18.384469], [9.969884, 0.04284, 19.421439], [3.340677, 3.141432, 1.067156], [1.684484, 1.107892, 2.165679], [1.754775, 4.182946, 3.099956], [3.23887, 2.103645, 4.286021], [0.979159, 0.519659, 13.970682], [4.111336, 3.606707, 12.69576], [2.428253, 1.537763, 11.827036], [2.420454, 4.699024, 10.757475], [0.787682, 2.603997, 9.707435], [2.410614, 0.481462, 8.689348], [2.414444, 3.671185, 7.551057], [0.843594, 1.525678, 6.654459], [3.921143, 4.764869, 5.385007], [3.665459, 8.271225, 15.087804], [5.014251, 6.290097, 16.422276], [5.000936, 9.445808, 17.3246], [3.359049, 7.377848, 18.38591], [1.725762, 5.259428, 19.40446], [5.01702, 8.364935, 1.064541], [3.345314, 6.31259, 2.152331], [3.363848, 9.453428, 3.025868], [4.674423, 7.437622, 4.325001], [2.959715, 5.59077, 14.096744], [5.762338, 8.843778, 12.747153], [4.062627, 6.783024, 11.799044], [4.081908, 9.925706, 10.751154], [2.444947, 7.824208, 9.692693], [4.076752, 5.689853, 8.646426], [4.103517, 8.864745, 7.578353], [2.475058, 6.759116, 6.673881], [5.447135, 10.052452, 5.393255], [5.179233, 3.184817, 15.109504], [6.62105, 1.123294, 16.37393], [6.712505, 4.21004, 17.269856], [5.039299, 2.17313, 18.380992], [3.35548, 0.036289, 19.406655], [6.664374, 3.150178, 1.041591], [5.037739, 1.072409, 2.128261], [5.045394, 4.207239, 3.032093], [6.387413, 2.163523, 4.311435], [4.32704, 0.449514, 14.00176], [7.27399, 3.554324, 12.698681], [5.737289, 1.474469, 11.795945], [5.740321, 4.699305, 10.682582], [4.070768, 2.597909, 9.691955], [5.744927, 0.468125, 8.677126], [5.75704, 3.650292, 7.550664], [4.096271, 1.562739, 6.722294], [7.26778, 4.728218, 5.412264], [6.722753, 8.464686, 15.249504], [8.332501, 6.305638, 16.389889], [8.295255, 9.445911, 17.338867], [6.694941, 7.378075, 18.394903], [5.021225, 5.2677, 19.414372], [8.299313, 8.35922, 1.076547], [6.656079, 6.326837, 2.152979], [6.707289, 9.415309, 3.108027], [8.201992, 7.332645, 4.270602], [5.885125, 5.809589, 13.931164], [9.010233, 8.902565, 12.715852], [7.327487, 6.78395, 11.655553], [7.42222, 9.922346, 10.711388], [5.705753, 7.843111, 9.643786], [7.368189, 5.693794, 8.64308], [7.385023, 8.900067, 7.527538], [5.798827, 6.753533, 6.637905], [8.887579, 9.987534, 5.382478], [8.590914, 3.015429, 15.071883], [9.94037, 1.068674, 16.387584], [10.039716, 4.189839, 17.269508], [8.330959, 2.166139, 18.383625], [6.675335, 0.040108, 19.420948], [9.977702, 3.148062, 1.056102], [8.303491, 1.091407, 2.154251], [8.329589, 4.227996, 3.026271], [9.626095, 2.211294, 4.339928], [7.702895, 0.503793, 14.007976], [0.738353, 3.690409, 12.83801], [9.067243, 1.560288, 11.823986], [9.049389, 4.667439, 10.68806], [7.394836, 2.577443, 9.685828], [9.054109, 0.478162, 8.66053], [9.071298, 3.633103, 7.571891], [7.444303, 1.532352, 6.668544], [0.499408, 4.82106, 5.384974], [0.123127, 8.50012, 15.20619], [1.743009, 6.347704, 16.381468], [1.706707, 9.414814, 17.25785], [0.07298, 7.362327, 18.351762], [8.332605, 5.256755, 19.390728], [1.691151, 8.366928, 1.039004], [10.001879, 6.288501, 2.120363], [0.081065, 9.426581, 3.030481], [1.447682, 7.383297, 4.306365], [8.941424, 5.803426, 13.747167], [2.371382, 8.857365, 12.782935], [0.832854, 6.755996, 11.814841], [0.80533, 9.928463, 10.747915], [9.055267, 7.826607, 9.664874], [0.789424, 5.701035, 8.683953], [0.802971, 8.882916, 7.569206], [9.066099, 6.780404, 6.710897], [2.313938, 9.950719, 5.422378]]}}, {"cell": "clean Σ5(210) tilt boundary", "k_mesh": [3, 5, 2], "energy_eV": -835308.8032134116, "stress_GPa": [[0.7953, 0.0157, -0.1755], [0.0157, 1.0416, 0.3076], [-0.1755, 0.3076, 0.9779]], "total_site_moment_bohr_magnetons": 0.0, "start_made_by": "relaxation in the learned potential PET-OMat", "start_angstrom": {"symbols": ["Ta", "Ta", "Ta", "Ta", "Ta", "Ta", "Ta", "Ta", "Ta", "Ta", "Ta", "Ta", "Ta", "Ta", "Ta", "Ta", "Ta", "Ta", "Ta", "Ta", "Ta", "Ta", "Ta", "Ta", "Ta", "Ta", "Ta", "Ta", "Ta", "Ta", "Ta", "Ta", "Ta", "Ta", "Ta", "Ta", "Ta", "Ta", "Ta", "Ta", "Ta", "Ta", "Ta", "Ta", "Ta", "Ta", "Ta", "Ta", "Ta", "Ta", "Ta", "Ta", "Ta", "Ta", "Ta", "Ta", "Ta", "Ta", "Ta", "Ta", "Ta", "Ta", "Ta", "Ta", "Ta", "Ta", "Ta", "Ta", "Ta", "Ta", "Ta", "Ta", "Ta", "Ta", "Ta", "Ta", "Ta", "Ta", "Ta", "Ta", "Ta", "Ta", "Ta", "Ta"], "cell": [[9.9156, 0.0, 0.0], [0.0, 7.390652, -0.0], [-0.110173, -1.354953, 21.16825]], "positions": [[2.331821, 5.720113, 16.46456], [0.707757, 3.437848, 17.27122], [2.367544, 1.198331, 17.72173], [0.707716, -0.966713, 18.577754], [2.358245, 4.180233, 19.387665], [0.709623, 1.94522, 20.054784], [2.362654, -0.242961, 20.779695], [0.817582, 6.259807, 0.418793], [2.470614, 4.071626, 1.143704], [0.821991, 1.836613, 1.810823], [2.47252, 6.983559, 2.620734], [0.812692, 4.818515, 3.476759], [2.47248, 2.578999, 3.927269], [0.848415, 0.296733, 4.733928], [2.388651, 2.924441, 15.149951], [0.732901, 0.554519, 15.19056], [2.448808, 5.698879, 13.828199], [0.764346, 3.420771, 13.027837], [2.407358, 1.151519, 12.613244], [0.765947, 6.351472, 11.695096], [2.420421, 4.150055, 10.894097], [0.759815, 1.866792, 10.304392], [2.41429, -0.334626, 9.503392], [0.772878, 4.865328, 8.585244], [2.41589, 2.596075, 8.170651], [0.731429, 0.317967, 7.370289], [2.447335, 5.462327, 6.007928], [0.791585, 3.092405, 6.048538], [5.637021, 5.720113, 16.46456], [4.012957, 3.437848, 17.27122], [5.672744, 1.198331, 17.72173], [4.012916, -0.966713, 18.577754], [5.663445, 4.180233, 19.387665], [4.014823, 1.94522, 20.054784], [5.667854, -0.242961, 20.779695], [4.122782, 6.259807, 0.418793], [5.775814, 4.071626, 1.143704], [4.127191, 1.836613, 1.810823], [5.77772, 6.983559, 2.620734], [4.117892, 4.818515, 3.476759], [5.77768, 2.578999, 3.927269], [4.153615, 0.296733, 4.733928], [5.693851, 2.924441, 15.149951], [4.038101, 0.554519, 15.19056], [5.754008, 5.698879, 13.828199], [4.069546, 3.420771, 13.027837], [5.712558, 1.151519, 12.613244], [4.071147, 6.351472, 11.695096], [5.725621, 4.150055, 10.894097], [4.065015, 1.866792, 10.304392], [5.71949, -0.334626, 9.503392], [4.078078, 4.865328, 8.585244], [5.72109, 2.596075, 8.170651], [4.036629, 0.317967, 7.370289], [5.752535, 5.462327, 6.007928], [4.096785, 3.092405, 6.048538], [8.942221, 5.720113, 16.46456], [7.318157, 3.437848, 17.27122], [8.977944, 1.198331, 17.72173], [7.318116, -0.966713, 18.577754], [8.968645, 4.180233, 19.387665], [7.320023, 1.94522, 20.054784], [8.973054, -0.242961, 20.779695], [7.427982, 6.259807, 0.418793], [9.081014, 4.071626, 1.143704], [7.432391, 1.836613, 1.810823], [9.08292, 6.983559, 2.620734], [7.423092, 4.818515, 3.476759], [9.08288, 2.578999, 3.927269], [7.458815, 0.296733, 4.733928], [8.999051, 2.924441, 15.149951], [7.343301, 0.554519, 15.19056], [9.059208, 5.698879, 13.828199], [7.374746, 3.420771, 13.027837], [9.017758, 1.151519, 12.613244], [7.376347, 6.351472, 11.695096], [9.030821, 4.150055, 10.894097], [7.370215, 1.866792, 10.304392], [9.02469, -0.334626, 9.503392], [7.383278, 4.865328, 8.585244], [9.02629, 2.596075, 8.170651], [7.341829, 0.317967, 7.370289], [9.057735, 5.462327, 6.007928], [7.401985, 3.092405, 6.048538]]}, "relaxed_by_dft_angstrom": {"symbols": ["Ta", "Ta", "Ta", "Ta", "Ta", "Ta", "Ta", "Ta", "Ta", "Ta", "Ta", "Ta", "Ta", "Ta", "Ta", "Ta", "Ta", "Ta", "Ta", "Ta", "Ta", "Ta", "Ta", "Ta", "Ta", "Ta", "Ta", "Ta", "Ta", "Ta", "Ta", "Ta", "Ta", "Ta", "Ta", "Ta", "Ta", "Ta", "Ta", "Ta", "Ta", "Ta", "Ta", "Ta", "Ta", "Ta", "Ta", "Ta", "Ta", "Ta", "Ta", "Ta", "Ta", "Ta", "Ta", "Ta", "Ta", "Ta", "Ta", "Ta", "Ta", "Ta", "Ta", "Ta", "Ta", "Ta", "Ta", "Ta", "Ta", "Ta", "Ta", "Ta", "Ta", "Ta", "Ta", "Ta", "Ta", "Ta", "Ta", "Ta", "Ta", "Ta", "Ta", "Ta"], "cell": [[9.9156, 0.0, 0.0], [0.0, 7.390652, 0.0], [-0.110173, -1.354953, 21.16825]], "positions": [[2.364726, 5.75536, 16.463257], [0.719216, 3.47511, 17.212908], [2.372584, 1.212873, 17.732911], [0.716067, -0.950375, 18.573926], [2.365039, 4.183487, 19.363281], [0.711628, 1.952813, 20.061091], [2.363083, -0.239271, 20.784407], [0.817154, 6.256117, 0.414081], [2.468608, 4.064034, 1.137398], [0.815198, 1.833359, 1.835207], [2.464169, 6.967221, 2.624562], [0.807653, 4.803973, 3.465577], [2.461021, 2.541736, 3.985581], [0.815511, 0.261486, 4.735232], [2.391079, 2.833322, 15.153283], [0.73687, 0.506057, 15.173899], [2.424393, 5.732761, 13.83112], [0.758031, 3.450797, 13.090516], [2.407962, 1.176406, 12.5863], [0.762352, 6.370511, 11.702015], [2.417459, 4.134384, 10.928939], [0.762777, 1.882463, 10.269549], [2.417885, -0.353665, 9.496474], [0.772275, 4.84044, 8.612188], [2.422205, 2.56605, 8.107973], [0.755844, 0.284086, 7.367368], [2.443366, 5.51079, 6.024589], [0.789157, 3.183525, 6.045205], [5.669926, 5.75536, 16.463257], [4.024416, 3.47511, 17.212908], [5.677784, 1.212873, 17.732911], [4.021267, -0.950375, 18.573926], [5.670239, 4.183487, 19.363281], [4.016828, 1.952813, 20.061091], [5.668283, -0.239271, 20.784407], [4.122354, 6.256117, 0.414081], [5.773808, 4.064034, 1.137398], [4.120398, 1.833359, 1.835207], [5.769369, 6.967221, 2.624562], [4.112853, 4.803973, 3.465577], [5.766221, 2.541736, 3.985581], [4.120711, 0.261486, 4.735232], [5.696279, 2.833322, 15.153283], [4.04207, 0.506057, 15.173899], [5.729593, 5.732761, 13.83112], [4.063231, 3.450797, 13.090516], [5.713162, 1.176406, 12.5863], [4.067552, 6.370511, 11.702015], [5.722659, 4.134384, 10.928939], [4.067977, 1.882463, 10.269549], [5.723085, -0.353665, 9.496474], [4.077475, 4.84044, 8.612188], [5.727405, 2.56605, 8.107973], [4.061044, 0.284086, 7.367368], [5.748566, 5.51079, 6.024589], [4.094357, 3.183525, 6.045205], [8.975126, 5.75536, 16.463257], [7.329616, 3.47511, 17.212908], [8.982984, 1.212873, 17.732911], [7.326467, -0.950375, 18.573926], [8.975439, 4.183487, 19.363281], [7.322028, 1.952813, 20.061091], [8.973483, -0.239271, 20.784407], [7.427554, 6.256117, 0.414081], [9.079008, 4.064034, 1.137398], [7.425598, 1.833359, 1.835207], [9.074569, 6.967221, 2.624562], [7.418053, 4.803973, 3.465577], [9.071421, 2.541736, 3.985581], [7.425911, 0.261486, 4.735232], [9.001479, 2.833322, 15.153283], [7.34727, 0.506057, 15.173899], [9.034793, 5.732761, 13.83112], [7.368431, 3.450797, 13.090516], [9.018362, 1.176406, 12.5863], [7.372752, 6.370511, 11.702015], [9.027859, 4.134384, 10.928939], [7.373177, 1.882463, 10.269549], [9.028285, -0.353665, 9.496474], [7.382675, 4.84044, 8.612188], [9.032605, 2.56605, 8.107973], [7.366244, 0.284086, 7.367368], [9.053766, 5.51079, 6.024589], [7.399557, 3.183525, 6.045205]]}}, {"cell": "Σ5(210) tilt boundary with one I", "site": "in place of one Ta, 0.1 Å from site 3, with like sites only 2.63 Å apart, 12 neighbours at 2.75–3.48 Å and the next at 4.26", "energy_from_the_grain_eV": -1.065, "k_mesh": [3, 5, 2], "energy_eV": -832891.3160266883, "stress_GPa": [[0.0778, 0.0029, -0.2064], [0.0029, 0.5076, 0.3032], [-0.2064, 0.3032, 0.2223]], "total_site_moment_bohr_magnetons": 0.0, "start_made_by": "relaxation in the learned potential PET-OMat", "start_angstrom": {"symbols": ["Ta", "Ta", "Ta", "Ta", "Ta", "Ta", "Ta", "Ta", "Ta", "Ta", "Ta", "Ta", "Ta", "Ta", "Ta", "Ta", "Ta", "Ta", "Ta", "Ta", "Ta", "Ta", "Ta", "Ta", "Ta", "Ta", "Ta", "Ta", "Ta", "Ta", "Ta", "Ta", "Ta", "Ta", "Ta", "Ta", "Ta", "Ta", "Ta", "Ta", "Ta", "Ta", "Ta", "Ta", "Ta", "Ta", "Ta", "Ta", "Ta", "Ta", "Ta", "Ta", "Ta", "Ta", "Ta", "Ta", "Ta", "Ta", "Ta", "Ta", "Ta", "Ta", "Ta", "Ta", "Ta", "Ta", "Ta", "Ta", "Ta", "I", "Ta", "Ta", "Ta", "Ta", "Ta", "Ta", "Ta", "Ta", "Ta", "Ta", "Ta", "Ta", "Ta", "Ta"], "cell": [[9.9156, 0.0, 0.0], [0.0, 7.390652, 0.0], [-0.110173, -1.354953, 21.16825]], "positions": [[2.379957, 5.759769, 16.460611], [0.729442, 3.48198, 17.208386], [2.381279, 1.223578, 17.733106], [0.725372, -0.934654, 18.562032], [2.377716, 4.196108, 19.357384], [0.722063, 1.967645, 20.056918], [2.37716, -0.218198, 20.769693], [0.83316, 6.266814, 0.384218], [2.483864, 4.078133, 1.13166], [0.831392, 1.85354, 1.82283], [2.480118, 6.986813, 2.574975], [0.805492, 4.836294, 3.469684], [2.478683, 2.580648, 3.975149], [0.98421, 0.271895, 4.737318], [2.390033, 2.826845, 15.158401], [0.737514, 0.502047, 15.189006], [2.409859, 5.729808, 13.83692], [0.747941, 3.440604, 13.099561], [2.39593, 1.162178, 12.599561], [0.747338, 6.357039, 11.70695], [2.40176, 4.109112, 10.95141], [0.745458, 1.85966, 10.280887], [2.40248, -0.375117, 9.515197], [0.763321, 4.812106, 8.640314], [2.406578, 2.551628, 8.105086], [0.757747, 0.280534, 7.390256], [2.443272, 5.463584, 6.120578], [0.75806, 3.166525, 6.038753], [5.686069, 5.759358, 16.460343], [4.033605, 3.481715, 17.207894], [5.68758, 1.223815, 17.732546], [4.034183, -0.934299, 18.560784], [5.685701, 4.194503, 19.348591], [4.03315, 1.96901, 20.055237], [5.677916, -0.232041, 20.770714], [4.134527, 6.266636, 0.378884], [5.784746, 4.088253, 1.147171], [4.138349, 1.857395, 1.816302], [5.764959, 6.985896, 2.556585], [4.140385, 4.834744, 3.471266], [5.780378, 2.539989, 3.959111], [4.066345, 0.245661, 4.715237], [5.696276, 2.826228, 15.158592], [4.042705, 0.501727, 15.190344], [5.715087, 5.729995, 13.83627], [4.052175, 3.440635, 13.102803], [5.703104, 1.164224, 12.60413], [4.055751, 6.356271, 11.711001], [5.708266, 4.110307, 10.955223], [4.048616, 1.859191, 10.288153], [5.705214, -0.371319, 9.510856], [4.05136, 4.8073, 8.652305], [5.714989, 2.562381, 8.12975], [4.030539, 0.272354, 7.379214], [5.639625, 5.476424, 6.236176], [4.122019, 3.13058, 6.046053], [8.990468, 5.759319, 16.459358], [7.339625, 3.480745, 17.209473], [8.991334, 1.223603, 17.732426], [7.338217, -0.937447, 18.561729], [8.985486, 4.194233, 19.348821], [7.336512, 1.969292, 20.052892], [8.992292, -0.233968, 20.772362], [7.4473, 6.275433, 0.406152], [9.102343, 4.086557, 1.15038], [7.442394, 1.88131, 1.770526], [9.127525, 6.983084, 2.572514], [7.437544, 4.773653, 3.428512], [9.082847, 2.516977, 3.961462], [7.437519, 0.171376, 4.710386], [9.002553, 2.827342, 15.157745], [7.348617, 0.502121, 15.188785], [9.023302, 5.730174, 13.833862], [7.358987, 3.440104, 13.102288], [9.007503, 1.164542, 12.602269], [7.36036, 6.357213, 11.710507], [9.013903, 4.114051, 10.950561], [7.358844, 1.859872, 10.286531], [9.005435, -0.367925, 9.495769], [7.36871, 4.854465, 8.651743], [9.019424, 2.551303, 8.115192], [7.326864, 0.366529, 7.43082], [9.118844, 5.494933, 6.209805], [7.403856, 3.350463, 6.087157]]}, "relaxed_by_dft_angstrom": {"symbols": ["Ta", "Ta", "Ta", "Ta", "Ta", "Ta", "Ta", "Ta", "Ta", "Ta", "Ta", "Ta", "Ta", "Ta", "Ta", "Ta", "Ta", "Ta", "Ta", "Ta", "Ta", "Ta", "Ta", "Ta", "Ta", "Ta", "Ta", "Ta", "Ta", "Ta", "Ta", "Ta", "Ta", "Ta", "Ta", "Ta", "Ta", "Ta", "Ta", "Ta", "Ta", "Ta", "Ta", "Ta", "Ta", "Ta", "Ta", "Ta", "Ta", "Ta", "Ta", "Ta", "Ta", "Ta", "Ta", "Ta", "Ta", "Ta", "Ta", "Ta", "Ta", "Ta", "Ta", "Ta", "Ta", "Ta", "Ta", "Ta", "Ta", "I", "Ta", "Ta", "Ta", "Ta", "Ta", "Ta", "Ta", "Ta", "Ta", "Ta", "Ta", "Ta", "Ta", "Ta"], "cell": [[9.9156, 0.0, 0.0], [0.0, 7.390652, 0.0], [-0.110173, -1.354953, 21.16825]], "positions": [[2.373622, 5.75857, 16.473427], [0.72441, 3.478895, 17.209556], [2.377474, 1.217995, 17.726199], [0.719681, -0.946093, 18.576188], [2.370055, 4.177979, 19.364173], [0.706897, 1.954336, 20.057373], [2.367947, -0.226035, 20.774752], [0.834565, 6.256093, 0.385999], [2.472745, 4.070308, 1.136371], [0.812329, 1.835908, 1.819875], [2.467709, 6.982701, 2.604153], [0.798341, 4.847225, 3.469419], [2.463628, 2.613054, 3.946963], [0.953652, 0.312269, 4.767199], [2.392213, 2.830213, 15.158264], [0.740387, 0.502281, 15.164017], [2.412701, 5.710368, 13.852352], [0.754729, 3.436151, 13.098512], [2.407588, 1.166507, 12.593908], [0.756433, 6.36999, 11.732811], [2.414639, 4.132477, 10.942641], [0.76649, 1.880858, 10.283263], [2.418538, -0.35867, 9.547151], [0.783515, 4.827086, 8.628131], [2.425161, 2.544331, 8.09864], [0.75507, 0.258154, 7.413383], [2.444366, 5.442696, 6.05007], [0.757897, 3.112862, 6.026787], [5.677962, 5.755473, 16.472209], [4.031213, 3.477801, 17.209714], [5.685385, 1.215948, 17.726535], [4.028521, -0.946131, 18.575045], [5.681058, 4.184384, 19.357228], [4.031614, 1.954863, 20.056613], [5.662013, -0.243927, 20.774668], [4.11338, 6.256135, 0.382346], [5.7749, 4.065379, 1.137355], [4.131222, 1.836919, 1.818812], [5.72513, 6.954727, 2.570048], [4.130868, 4.845803, 3.46944], [5.767895, 2.533038, 3.954056], [3.992294, 0.305233, 4.757784], [5.70078, 2.829657, 15.154455], [4.044546, 0.502195, 15.164906], [5.719197, 5.711999, 13.848816], [4.059401, 3.436678, 13.099399], [5.709952, 1.168777, 12.596771], [4.06747, 6.37004, 11.732003], [5.715468, 4.13642, 10.94693], [4.065341, 1.880746, 10.282643], [5.730094, -0.337903, 9.525644], [4.065305, 4.826026, 8.629145], [5.729906, 2.594118, 8.137391], [4.085261, 0.253364, 7.408975], [5.676793, 5.492541, 6.185785], [4.127269, 3.106829, 6.027799], [8.983308, 5.757269, 16.473615], [7.335797, 3.47701, 17.21299], [8.985746, 1.216305, 17.726592], [7.331447, -0.950298, 18.576568], [8.976228, 4.184457, 19.357958], [7.327512, 1.955947, 20.051868], [8.989651, -0.243595, 20.775519], [7.434031, 6.254258, 0.423528], [9.088499, 4.063706, 1.139513], [7.428961, 1.838561, 1.785637], [9.128858, 6.955632, 2.577112], [7.421685, 4.762089, 3.428105], [9.071672, 2.528868, 3.952723], [7.420628, 0.177906, 4.664807], [9.00039, 2.829881, 15.154449], [7.350196, 0.501998, 15.163119], [9.023465, 5.710954, 13.849939], [7.365196, 3.434979, 13.093116], [9.020275, 1.168005, 12.597014], [7.369597, 6.371777, 11.726572], [9.029808, 4.137273, 10.946957], [7.374491, 1.889486, 10.281847], [9.02164, -0.337604, 9.524856], [7.382045, 4.885608, 8.63418], [9.037987, 2.592536, 8.136958], [7.373845, 0.401609, 7.400861], [9.119306, 5.499971, 6.177659], [7.404143, 3.352976, 6.080246]]}}, {"cell": "Σ5(210) tilt boundary with one I", "site": "in place of one Ta, 0.1 Å from site 3, with like sites only 2.63 Å apart, 12 neighbours at 2.74–3.45 Å and the next at 4.25", "energy_from_the_grain_eV": -1.009, "k_mesh": [3, 5, 2], "energy_eV": -832891.258533959, "stress_GPa": [[0.0966, -0.0015, -0.1776], [-0.0015, 0.5241, 0.2863], [-0.1776, 0.2863, 0.1719]], "total_site_moment_bohr_magnetons": 0.0, "start_made_by": "relaxation in the learned potential PET-OMat", "start_angstrom": {"symbols": ["Ta", "Ta", "Ta", "Ta", "Ta", "Ta", "Ta", "Ta", "Ta", "Ta", "Ta", "Ta", "Ta", "Ta", "Ta", "Ta", "Ta", "Ta", "Ta", "Ta", "Ta", "Ta", "Ta", "Ta", "Ta", "I", "Ta", "Ta", "Ta", "Ta", "Ta", "Ta", "Ta", "Ta", "Ta", "Ta", "Ta", "Ta", "Ta", "Ta", "Ta", "Ta", "Ta", "Ta", "Ta", "Ta", "Ta", "Ta", "Ta", "Ta", "Ta", "Ta", "Ta", "Ta", "Ta", "Ta", "Ta", "Ta", "Ta", "Ta", "Ta", "Ta", "Ta", "Ta", "Ta", "Ta", "Ta", "Ta", "Ta", "Ta", "Ta", "Ta", "Ta", "Ta", "Ta", "Ta", "Ta", "Ta", "Ta", "Ta", "Ta", "Ta", "Ta", "Ta"], "cell": [[9.9156, 0.0, 0.0], [0.0, 7.390652, 0.0], [-0.110173, -1.354953, 21.16825]], "positions": [[2.380186, 5.757489, 16.478788], [0.728268, 3.472332, 17.219624], [2.382701, 1.21091, 17.738169], [0.727415, -0.952002, 18.576747], [2.378947, 4.176031, 19.364229], [0.726149, 1.945391, 20.061351], [2.379085, -0.245549, 20.778712], [0.833637, 6.244462, 0.405155], [2.487642, 4.048933, 1.127758], [0.835381, 1.818606, 1.827266], [2.490458, 6.957205, 2.598881], [0.827265, 4.818341, 3.451112], [2.47876, 2.526689, 3.975896], [0.867614, 0.315619, 4.672609], [2.390183, 2.835145, 15.17067], [0.736327, 0.512067, 15.193957], [2.395761, 5.743063, 13.86028], [0.744339, 3.473536, 13.113482], [2.396183, 1.190899, 12.612694], [0.741623, 6.398249, 11.720535], [2.406691, 4.16912, 10.939038], [0.743502, 1.936337, 10.354864], [2.418243, -0.330501, 9.564231], [0.751223, 4.808059, 8.669736], [2.404476, 2.572163, 8.149247], [0.7484, 0.186875, 7.388425], [2.547833, 5.462164, 5.885684], [0.783921, 3.333345, 6.016604], [5.684203, 5.757638, 16.472513], [4.035486, 3.472807, 17.219178], [5.687592, 1.208326, 17.734613], [4.034213, -0.955352, 18.578217], [5.684124, 4.175629, 19.364546], [4.03373, 1.944906, 20.059469], [5.684885, -0.248269, 20.78313], [4.139068, 6.245611, 0.407081], [5.794476, 4.048581, 1.131987], [4.145111, 1.818833, 1.829013], [5.791811, 6.952334, 2.604298], [4.141347, 4.776926, 3.449231], [5.790552, 2.522161, 3.996979], [4.166164, 0.238877, 4.728925], [5.696214, 2.833675, 15.167643], [4.04276, 0.506849, 15.162496], [5.711783, 5.739725, 13.845601], [4.048024, 3.468539, 13.112121], [5.702178, 1.205387, 12.601374], [4.05138, 6.396989, 11.757341], [5.706365, 4.160491, 10.950767], [4.045926, 1.913968, 10.302782], [5.702103, -0.329917, 9.555799], [4.053078, 4.871417, 8.621167], [5.7071, 2.607043, 8.130236], [4.09635, 0.273849, 7.396516], [5.752558, 5.459098, 5.975261], [4.071906, 3.128019, 6.056367], [8.988857, 5.758128, 16.478209], [7.338153, 3.473272, 17.219916], [8.991303, 1.210979, 17.738858], [7.337155, -0.955303, 18.579072], [8.988047, 4.176412, 19.365662], [7.336605, 1.944971, 20.062353], [8.989573, -0.246325, 20.780101], [7.446905, 6.246337, 0.410027], [9.096737, 4.052798, 1.132163], [7.447521, 1.819175, 1.834301], [9.104136, 6.961145, 2.616097], [7.433014, 4.78075, 3.458513], [9.092598, 2.515976, 3.985918], [7.438927, 0.246537, 4.717904], [8.996941, 2.835399, 15.16968], [7.348568, 0.507462, 15.163163], [9.024174, 5.742403, 13.858423], [7.358846, 3.467338, 13.108522], [9.002478, 1.189943, 12.609248], [7.359993, 6.396565, 11.746652], [9.00215, 4.165867, 10.934222], [7.355471, 1.908541, 10.291017], [8.976828, -0.335757, 9.540563], [7.380664, 4.873586, 8.621797], [9.024667, 2.533393, 8.145983], [7.173099, 0.290157, 7.369929], [8.998539, 5.47597, 5.905133], [7.434772, 3.15837, 6.06459]]}, "relaxed_by_dft_angstrom": {"symbols": ["Ta", "Ta", "Ta", "Ta", "Ta", "Ta", "Ta", "Ta", "Ta", "Ta", "Ta", "Ta", "Ta", "Ta", "Ta", "Ta", "Ta", "Ta", "Ta", "Ta", "Ta", "Ta", "Ta", "Ta", "Ta", "I", "Ta", "Ta", "Ta", "Ta", "Ta", "Ta", "Ta", "Ta", "Ta", "Ta", "Ta", "Ta", "Ta", "Ta", "Ta", "Ta", "Ta", "Ta", "Ta", "Ta", "Ta", "Ta", "Ta", "Ta", "Ta", "Ta", "Ta", "Ta", "Ta", "Ta", "Ta", "Ta", "Ta", "Ta", "Ta", "Ta", "Ta", "Ta", "Ta", "Ta", "Ta", "Ta", "Ta", "Ta", "Ta", "Ta", "Ta", "Ta", "Ta", "Ta", "Ta", "Ta", "Ta", "Ta", "Ta", "Ta", "Ta", "Ta"], "cell": [[9.9156, 0.0, 0.0], [0.0, 7.390652, 0.0], [-0.110173, -1.354953, 21.16825]], "positions": [[2.374339, 5.758061, 16.482366], [0.72689, 3.475483, 17.218021], [2.378275, 1.21234, 17.735267], [0.723447, -0.951148, 18.583158], [2.372181, 4.178544, 19.364807], [0.719263, 1.952423, 20.061711], [2.373031, -0.235428, 20.780048], [0.825809, 6.261789, 0.405824], [2.479668, 4.069703, 1.13417], [0.822335, 1.84551, 1.826666], [2.466047, 6.990981, 2.605654], [0.813801, 4.848145, 3.457228], [2.46886, 2.568433, 3.964081], [0.830357, 0.372095, 4.712657], [2.392372, 2.827237, 15.170053], [0.739611, 0.50673, 15.157815], [2.40569, 5.720217, 13.858237], [0.75217, 3.444407, 13.11481], [2.415238, 1.167962, 12.600933], [0.754707, 6.362306, 11.709113], [2.4174, 4.137663, 10.952743], [0.75947, 1.890486, 10.330733], [2.455892, -0.371624, 9.558951], [0.768148, 4.792569, 8.66504], [2.420025, 2.559882, 8.145033], [0.763922, 0.201016, 7.447172], [2.512641, 5.481295, 5.895331], [0.784777, 3.335347, 6.018008], [5.67914, 5.758442, 16.478405], [4.031741, 3.476565, 17.219124], [5.68511, 1.214157, 17.731251], [4.030228, -0.952417, 18.579147], [5.678556, 4.17998, 19.362474], [4.025325, 1.953997, 20.058657], [5.675742, -0.236636, 20.781159], [4.126795, 6.260772, 0.401956], [5.782119, 4.068414, 1.140294], [4.131536, 1.835403, 1.827374], [5.77764, 6.964032, 2.588013], [4.127912, 4.797072, 3.464756], [5.772794, 2.529072, 4.003407], [4.119888, 0.240205, 4.706977], [5.698139, 2.830127, 15.167402], [4.04405, 0.501293, 15.150557], [5.717735, 5.710987, 13.852179], [4.050673, 3.437243, 13.108835], [5.710038, 1.174787, 12.595196], [4.068439, 6.366959, 11.749632], [5.716095, 4.138873, 10.95231], [4.057145, 1.885962, 10.294331], [5.718469, -0.342334, 9.537006], [4.058428, 4.87544, 8.627962], [5.723303, 2.625645, 8.153703], [4.176075, 0.313727, 7.359755], [5.74921, 5.450779, 6.030581], [4.06966, 3.113321, 6.074152], [8.984881, 5.758349, 16.481645], [7.337568, 3.476874, 17.219167], [8.991428, 1.212454, 17.735568], [7.332372, -0.952345, 18.579211], [8.984232, 4.178887, 19.364873], [7.330115, 1.954335, 20.059558], [8.979713, -0.23597, 20.780085], [7.438328, 6.261197, 0.40111], [9.082858, 4.07126, 1.135216], [7.430146, 1.834872, 1.827832], [9.090416, 6.991803, 2.609068], [7.416162, 4.798079, 3.467664], [9.072355, 2.563942, 3.965526], [7.439921, 0.244026, 4.702697], [9.001957, 2.828849, 15.169816], [7.351574, 0.502305, 15.152829], [9.026843, 5.721397, 13.856552], [7.370013, 3.437054, 13.107659], [9.004136, 1.168917, 12.600544], [7.361056, 6.366841, 11.744613], [9.013541, 4.135884, 10.949979], [7.374509, 1.884213, 10.292462], [8.979084, -0.371626, 9.549759], [7.390826, 4.878293, 8.627844], [9.032086, 2.551402, 8.149114], [7.232989, 0.323778, 7.350712], [9.000066, 5.49225, 5.907053], [7.431893, 3.121597, 6.078031]]}}, {"cell": "Σ5(210) tilt boundary with one I", "site": "in place of one Ta, 0.2 Å from site 2, 12 neighbours at 2.77–3.52 Å and the next at 4.35", "energy_from_the_grain_eV": -0.844, "k_mesh": [3, 5, 2], "energy_eV": -832891.1029229981, "stress_GPa": [[0.2122, -0.0013, -0.2086], [-0.0013, 0.2969, 0.2737], [-0.2086, 0.2737, 0.5585]], "total_site_moment_bohr_magnetons": 0.0, "start_made_by": "relaxation in the learned potential PET-OMat", "start_angstrom": {"symbols": ["Ta", "Ta", "Ta", "Ta", "Ta", "Ta", "Ta", "Ta", "Ta", "Ta", "Ta", "Ta", "Ta", "Ta", "Ta", "Ta", "Ta", "Ta", "Ta", "Ta", "Ta", "Ta", "Ta", "Ta", "Ta", "Ta", "Ta", "I", "Ta", "Ta", "Ta", "Ta", "Ta", "Ta", "Ta", "Ta", "Ta", "Ta", "Ta", "Ta", "Ta", "Ta", "Ta", "Ta", "Ta", "Ta", "Ta", "Ta", "Ta", "Ta", "Ta", "Ta", "Ta", "Ta", "Ta", "Ta", "Ta", "Ta", "Ta", "Ta", "Ta", "Ta", "Ta", "Ta", "Ta", "Ta", "Ta", "Ta", "Ta", "Ta", "Ta", "Ta", "Ta", "Ta", "Ta", "Ta", "Ta", "Ta", "Ta", "Ta", "Ta", "Ta", "Ta", "Ta"], "cell": [[9.9156, 0.0, 0.0], [0.0, 7.390652, 0.0], [-0.110173, -1.354953, 21.16825]], "positions": [[2.356643, 5.75401, 16.466511], [0.717549, 3.473574, 17.216849], [2.370795, 1.210459, 17.73911], [0.713729, -0.953669, 18.581183], [2.361149, 4.183923, 19.365046], [0.710767, 1.952344, 20.067472], [2.356283, -0.240788, 20.785133], [0.815441, 6.252471, 0.420335], [2.465296, 4.054718, 1.146202], [0.812797, 1.838521, 1.865707], [2.46123, 6.965965, 2.634489], [0.807532, 4.823882, 3.400372], [2.483289, 2.530406, 4.007981], [0.81079, 0.224945, 4.723598], [2.39367, 2.830992, 15.162088], [0.740025, 0.504551, 15.176593], [2.437073, 5.730672, 13.837552], [0.765588, 3.439458, 13.099136], [2.406021, 1.163699, 12.595733], [0.769418, 6.35099, 11.693461], [2.421787, 4.10196, 10.938241], [0.769538, 1.865432, 10.24551], [2.421904, -0.381965, 9.477717], [0.773513, 4.836978, 8.697098], [2.448113, 2.543571, 8.099359], [0.771186, 0.247377, 7.368728], [2.552685, 5.66149, 6.056489], [0.794987, 3.446206, 6.049884], [5.662297, 5.75011, 16.465148], [4.022759, 3.471976, 17.218031], [5.677374, 1.21005, 17.738087], [4.019653, -0.951356, 18.574872], [5.667891, 4.181575, 19.366605], [4.01127, 1.952703, 20.063638], [5.66631, -0.239534, 20.785731], [4.11468, 6.252888, 0.413474], [5.773061, 4.070268, 1.131483], [4.109426, 1.82666, 1.82311], [5.767294, 6.952657, 2.608222], [4.096255, 4.79993, 3.456961], [5.76526, 2.542989, 3.929267], [4.129065, 0.297203, 4.730265], [5.700151, 2.82319, 15.164526], [4.043447, 0.499358, 15.188262], [5.745784, 5.726544, 13.836689], [4.068919, 3.440664, 13.104098], [5.718599, 1.160828, 12.597649], [4.068792, 6.35065, 11.705107], [5.728844, 4.115924, 10.952976], [4.066996, 1.850441, 10.295514], [5.730266, -0.388052, 9.512288], [4.065134, 4.81702, 8.643359], [5.734753, 2.554427, 8.17415], [4.092221, 0.319343, 7.377028], [5.751522, 5.566392, 6.045227], [4.222782, 3.190277, 6.056262], [8.968664, 5.752048, 16.465624], [7.328521, 3.471866, 17.217945], [8.98449, 1.209728, 17.738607], [7.323555, -0.951713, 18.574286], [8.97459, 4.1836, 19.364944], [7.325023, 1.95251, 20.063137], [8.976762, -0.240931, 20.783988], [7.431487, 6.253269, 0.413285], [9.080112, 4.055274, 1.14558], [7.432645, 1.826521, 1.82186], [9.073152, 6.967047, 2.631196], [7.437232, 4.799842, 3.458467], [9.051183, 2.530311, 4.00506], [7.407404, 0.303914, 4.727861], [9.005023, 2.829537, 15.161709], [7.351301, 0.497984, 15.18664], [9.054235, 5.729222, 13.836807], [7.378909, 3.439659, 13.102028], [9.030485, 1.163072, 12.594194], [7.385972, 6.350555, 11.70468], [9.037224, 4.101957, 10.936948], [7.388419, 1.851011, 10.292657], [9.038946, -0.384002, 9.473842], [7.400379, 4.815249, 8.643106], [9.018859, 2.542476, 8.093184], [7.364832, 0.311771, 7.3743], [8.945543, 5.66421, 6.081096], [7.274907, 3.189978, 6.049712]]}, "relaxed_by_dft_angstrom": {"symbols": ["Ta", "Ta", "Ta", "Ta", "Ta", "Ta", "Ta", "Ta", "Ta", "Ta", "Ta", "Ta", "Ta", "Ta", "Ta", "Ta", "Ta", "Ta", "Ta", "Ta", "Ta", "Ta", "Ta", "Ta", "Ta", "Ta", "Ta", "I", "Ta", "Ta", "Ta", "Ta", "Ta", "Ta", "Ta", "Ta", "Ta", "Ta", "Ta", "Ta", "Ta", "Ta", "Ta", "Ta", "Ta", "Ta", "Ta", "Ta", "Ta", "Ta", "Ta", "Ta", "Ta", "Ta", "Ta", "Ta", "Ta", "Ta", "Ta", "Ta", "Ta", "Ta", "Ta", "Ta", "Ta", "Ta", "Ta", "Ta", "Ta", "Ta", "Ta", "Ta", "Ta", "Ta", "Ta", "Ta", "Ta", "Ta", "Ta", "Ta", "Ta", "Ta", "Ta", "Ta"], "cell": [[9.9156, 0.0, 0.0], [0.0, 7.390652, 0.0], [-0.110173, -1.354953, 21.16825]], "positions": [[2.377275, 5.755825, 16.473911], [0.724228, 3.480134, 17.20962], [2.373465, 1.211016, 17.734758], [0.719653, -0.952961, 18.5816], [2.362891, 4.185407, 19.363772], [0.714164, 1.958925, 20.060018], [2.359285, -0.236205, 20.783124], [0.819205, 6.258093, 0.407367], [2.46845, 4.057957, 1.142375], [0.81615, 1.838702, 1.858943], [2.480989, 6.981726, 2.611889], [0.808931, 4.835363, 3.409799], [2.473755, 2.553211, 3.98678], [0.814872, 0.150637, 4.71021], [2.397457, 2.829219, 15.162871], [0.740806, 0.501717, 15.154709], [2.41012, 5.709166, 13.847484], [0.757431, 3.426752, 13.10254], [2.402419, 1.162546, 12.59205], [0.762833, 6.357685, 11.722911], [2.417017, 4.11503, 10.944613], [0.766563, 1.871681, 10.252708], [2.432815, -0.359299, 9.515083], [0.774122, 4.860939, 8.688928], [2.441737, 2.566088, 8.119185], [0.766436, 0.181849, 7.391525], [2.532323, 5.603635, 6.047672], [0.791671, 3.404019, 6.05509], [5.676749, 5.741723, 16.473676], [4.031376, 3.469582, 17.21997], [5.681862, 1.206687, 17.730901], [4.025759, -0.949574, 18.577969], [5.673499, 4.184264, 19.366517], [4.013393, 1.959478, 20.065767], [5.67083, -0.236744, 20.781511], [4.11723, 6.257484, 0.413799], [5.775712, 4.073855, 1.136877], [4.124746, 1.828636, 1.809854], [5.770875, 6.960053, 2.614843], [4.100572, 4.800771, 3.461786], [5.76437, 2.552949, 3.91941], [4.122868, 0.320437, 4.737558], [5.698777, 2.820035, 15.161087], [4.045496, 0.497882, 15.162236], [5.72155, 5.719252, 13.845335], [4.059571, 3.43506, 13.097649], [5.715636, 1.161239, 12.594374], [4.063053, 6.354801, 11.718343], [5.723278, 4.129141, 10.94641], [4.073828, 1.86222, 10.302617], [5.72687, -0.375537, 9.515435], [4.06725, 4.822648, 8.635099], [5.733963, 2.56382, 8.182551], [4.080341, 0.33112, 7.376494], [5.749111, 5.549598, 6.03621], [4.212637, 3.150945, 6.052335], [8.976767, 5.755955, 16.473895], [7.332749, 3.469838, 17.219611], [8.989099, 1.210778, 17.734381], [7.329472, -0.949753, 18.5779], [8.984444, 4.185235, 19.364328], [7.330677, 1.959362, 20.065843], [8.982217, -0.236501, 20.783125], [7.437123, 6.257558, 0.414317], [9.081821, 4.05786, 1.142611], [7.423169, 1.828175, 1.808845], [9.059647, 6.983063, 2.613069], [7.433424, 4.799878, 3.46227], [9.060214, 2.553374, 3.983448], [7.418884, 0.326849, 4.739959], [9.000368, 2.829282, 15.162402], [7.351764, 0.498122, 15.159751], [9.032225, 5.707704, 13.847785], [7.371046, 3.434202, 13.096944], [9.02916, 1.162118, 12.591479], [7.377633, 6.354725, 11.71915], [9.030551, 4.115465, 10.944748], [7.375438, 1.862598, 10.301178], [9.021592, -0.361232, 9.515605], [7.395818, 4.822699, 8.634857], [9.021346, 2.565588, 8.114411], [7.373271, 0.32451, 7.378636], [8.966327, 5.603491, 6.053249], [7.284946, 3.151638, 6.046403]]}}], "run_times": ["r²SCAN equation of state in the DFT code (1 atoms): 13 s on 16 vCPUs (Intel Xeon).", "vibrations with the learned potential PET-OMat (128 atoms): 99 s on 16 vCPUs (AMD EPYC).", "search for sites, and vibrations, with the learned potential PET-OMat, 4 runs (80 to 128 atoms): 100 to 183 s each on 16 vCPUs (AMD EPYC).", "r²SCAN relaxation, 12 runs (80 to 128 atoms): 41 to 2,275 s each on 16 vCPUs (AMD EPYC, Intel Xeon).", "search for the boundary's structure with the learned potential PET-OMat, 3 runs (80 to 108 atoms): 35 to 61 s each on 16 vCPUs (AMD EPYC)."]}